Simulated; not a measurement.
{"material": "Na in W at 850 K", "family": "solutes at the grain boundaries of liners, plugs and other chip metals", "design": {"metal": "W", "solute": "Na", "kelvin": 850}, "subject": "A solute's segregation to high-angle grain boundaries of a metal", "method": "The DFT code: r²SCAN with PAW at 420 eV and Gaussian smearing of 0.2 eV, extrapolated to none, with spin where the host is Co, and a starting spin on solutes that may keep one. One solute lies in a crystal of 96 to 128 atoms, or at one of three high-angle boundaries in a periodic bicrystal of 80 to 112. The learned potential PET-OMat (or PET-MAD, for Ti, and for O and F in Co, Mo and W) picks up to four sites at each, and DFT relaxes them. The boundaries' widths, the harmonic vibrations and the thermal expansion come from such a potential. White and Coghlan's isotherm combines the sites. Each energy is corrected, from DFT's stress, for the strain that the cell would release if the grain could swell or the boundary widen. The boundary's stiffness is the potential's.", "check_against_measurements": {"summary": "No usable free energy of one solute was found measured in any of these metals, so the checks are on others. On fourteen pairs in Cu, Ni, Al, Pt and Nb, the change between two solutes was 0.28 eV off, against 0.46 for predicting no change, and on ten in Fe it was 0.55 against 0.35, mostly since P and S were 1.1 and 0.7 eV too strong, with nearly every large change in the right direction. The measured values were about 0.6 of ours, so the error grows with the strength. Four pairs in hcp metals were checked, which is too few for a verdict. Ca and Y in Mg (−0.37 and −0.25 eV) were near the −0.32 and −0.27 that we derived from single boundaries' profiles (Mouhib 2024, whose own value from the peak is about −0.16, and Robson 2016). Co and Cr in Zr were too strong by 1.2 and 0.5 eV, against tracer diffusion's −0.07 and 0 (Corvalán Moya 2007), and the cause is unchecked. In an as-grown Ru film, which needn't be at equilibrium, one impurity that segregates in our calculation wasn't enriched at the boundaries (Wang and co-workers). Nothing checks the deepest site or the added volume, and the clean boundaries' energies, which the reports print, failed a check against hot metals, by threefold in W and Mo.", "properties": {"free energy of segregation to the boundaries": {"bar": "unchecked", "least_change_taken_as_resolved": "0.7 eV"}}, "failed": {"a clean boundary's energy": "an error in a change of 0.60 in the logarithm, against a bar of 0.30 and 0.50 for predicting no change"}}, "limits": "Three ordered boundaries stand for a polycrystal's. The sites fill independently, so solutes neither attract nor repel one another, beyond their own images 5 to 10 Å away. Whether the solute would dissolve or precipitate isn't tested. A site is set aside if the boundary rebuilds around it and stays so without the solute. In the small cell one grain can slide about 1 Å towards a solute. Such sites are kept, and their number is rough. A solute with no preference comes out near −0.05 eV, since the sites that are counted can make several monolayers. The boundaries in Ti, hcp Co and Au include twins or other boundaries of low energy, since some that are more general rebuild in the potential. r²SCAN in the DFT code gives hcp Co a fault of −75 mJ/m², against a measured 27 (Korner 1983), and magnetises Pd, which is held nonmagnetic here. The causes are unchecked. A solute with spin starts from one state in each cell, and no lower one is sought. In test cells of non-magnetic metals, of which only Cu's had a grain boundary, other starts lowered none by more than 0.13 eV, except Co in Au (0.7 eV). At the twist boundaries of Ti and hcp Co, the k-mesh lacks some of the cell's symmetry along its long axis, which the DFT code may warn of. The effect wasn't measured.", "values": [{"property": "volume that one dissolved atom adds", "value": 0.799, "unit": "Å³"}, {"property": "free energy of segregation to the boundaries", "value": -1.221, "unit": "eV"}, {"property": "segregation energy at the deepest site that was calculated", "value": -1.445, "unit": "eV"}], "free_energy_of_segregation_eV_by_kelvin": {"400": -1.276, "500": -1.254, "600": -1.237, "700": -1.227, "800": -1.222, "900": -1.221}, "report": "W is bcc here, with a = 3.169 Å and a bulk modulus of 320 GPa.\nIn the grain, Na (in place of one W, 14 neighbours at 2.78–3.15 Å and the next at 4.49) changes the volume by +0.80 Å³, or +5% of one W atom's. The learned potential PET-OMat relaxed that cell, and r²SCAN relaxed it further.\nThe energy to move one Na from the grain to each site, without vibrations, so that a negative one attracts it. The learned potential PET-OMat picked and first relaxed these sites, and r²SCAN in the DFT code relaxed them further wherever its forces asked for that. A site's number names a place in that clean boundary, and is the same for every solute in this metal. Its count can take in other sites that are nearly alike.\n  Σ3(111) tilt, clean 2.58 J/m² at 0 K:\n    -1.04 eV, counted as 5.7 sites/nm² (in place of one W, 0.0 Å from site 3, 14 neighbours at 2.92–3.26 Å and the next at 4.48)\n    -0.94 eV, counted as 11.5 sites/nm² (in place of one W, 0.5 Å from site 2, 3 neighbours at 2.70 Å and the next at 2.94)\n  Σ5(310) tilt, clean 2.38 J/m² at 0 K:\n    -0.56 eV, counted as 6.3 sites/nm² (in place of one W, 0.1 Å from site 2, 14 neighbours at 2.70–3.39 Å and the next at 4.13)\n    -0.53 eV, counted as 12.6 sites/nm² (in place of one W, 0.1 Å from site 1, with like sites only 2.57 Å apart, 13 neighbours at 2.56–3.39 Å and the next at 3.89)\n    -0.18 eV, counted as 12.6 sites/nm² (in place of one W, 0.1 Å from site 3, 13 neighbours at 2.70–3.25 Å and the next at 3.95)\n  Σ5(210) tilt, clean 2.93 J/m² at 0 K:\n    -1.45 eV, counted as 4.5 sites/nm² (in place of one W, 0.1 Å from site 1, 12 neighbours at 2.58–3.35 Å and the next at 3.87)\n    -1.42 eV, counted as 4.5 sites/nm² (in place of one W, 0.1 Å from site 4, 12 neighbours at 2.59–3.34 Å and the next at 3.94)\n    -1.31 eV, counted as 4.5 sites/nm² (in place of one W, 0.3 Å from site 7, 14 neighbours at 2.79–3.45 Å and the next at 4.00)\n    Sites set aside, since the metal stayed rebuilt in the potential once the solute was gone: 1.\nTo the three boundaries together, at 850 K and a quarter of a monolayer, the free energy of segregation is -1.22 eV. It would be -1.21 without the vibrations and thermal expansion, which are the learned potential's, on the structures that it relaxed.", "cells": [{"cell": "clean grain", "k_mesh": [6, 6, 6], "energy_eV": -1330853.9643856292, "stress_GPa": [[0.0317, 0.0, -0.0], [0.0, 0.0317, 0.0], [-0.0, 0.0, 0.0317]], "total_site_moment_bohr_magnetons": 0.0, "start_made_by": "the ideal lattice", "start_angstrom": {"symbols": ["W", "W", "W", "W", "W", "W", "W", "W", "W", "W", "W", "W", "W", "W", "W", "W", "W", "W", "W", "W", "W", "W", "W", "W", "W", "W", "W", "W", "W", "W", "W", "W", "W", "W", "W", "W", "W", "W", "W", "W", "W", "W", "W", "W", "W", "W", "W", "W", "W", "W", "W", "W", "W", "W", "W", "W", "W", "W", "W", "W", "W", "W", "W", "W", "W", "W", "W", "W", "W", "W", "W", "W", "W", "W", "W", "W", "W", "W", "W", "W", "W", "W", "W", "W", "W", "W", "W", "W", "W", "W", "W", "W", "W", "W", "W", "W", "W", "W", "W", "W", "W", "W", "W", "W", "W", "W", "W", "W", "W", "W", "W", "W", "W", "W", "W", "W", "W", "W", "W", "W", "W", "W", "W", "W", "W", "W", "W", "W"], "cell": [[12.6752, 0.0, 0.0], [0.0, 12.6752, 0.0], [0.0, 0.0, 12.6752]], "positions": [[0.0, 0.0, 0.0], [1.5844, 1.5844, 1.5844], [0.0, 0.0, 3.1688], [1.5844, 1.5844, 4.7532], [0.0, 0.0, 6.3376], [1.5844, 1.5844, 7.922], [0.0, 0.0, 9.5064], [1.5844, 1.5844, 11.0908], [0.0, 3.1688, 0.0], [1.5844, 4.7532, 1.5844], [0.0, 3.1688, 3.1688], [1.5844, 4.7532, 4.7532], [0.0, 3.1688, 6.3376], [1.5844, 4.7532, 7.922], [0.0, 3.1688, 9.5064], [1.5844, 4.7532, 11.0908], [0.0, 6.3376, 0.0], [1.5844, 7.922, 1.5844], [0.0, 6.3376, 3.1688], [1.5844, 7.922, 4.7532], [0.0, 6.3376, 6.3376], [1.5844, 7.922, 7.922], [0.0, 6.3376, 9.5064], [1.5844, 7.922, 11.0908], [0.0, 9.5064, 0.0], [1.5844, 11.0908, 1.5844], [0.0, 9.5064, 3.1688], [1.5844, 11.0908, 4.7532], [0.0, 9.5064, 6.3376], [1.5844, 11.0908, 7.922], [0.0, 9.5064, 9.5064], [1.5844, 11.0908, 11.0908], [3.1688, 0.0, 0.0], [4.7532, 1.5844, 1.5844], [3.1688, 0.0, 3.1688], [4.7532, 1.5844, 4.7532], [3.1688, 0.0, 6.3376], [4.7532, 1.5844, 7.922], [3.1688, 0.0, 9.5064], [4.7532, 1.5844, 11.0908], [3.1688, 3.1688, 0.0], [4.7532, 4.7532, 1.5844], [3.1688, 3.1688, 3.1688], [4.7532, 4.7532, 4.7532], [3.1688, 3.1688, 6.3376], [4.7532, 4.7532, 7.922], [3.1688, 3.1688, 9.5064], [4.7532, 4.7532, 11.0908], [3.1688, 6.3376, 0.0], [4.7532, 7.922, 1.5844], [3.1688, 6.3376, 3.1688], [4.7532, 7.922, 4.7532], [3.1688, 6.3376, 6.3376], [4.7532, 7.922, 7.922], [3.1688, 6.3376, 9.5064], [4.7532, 7.922, 11.0908], [3.1688, 9.5064, 0.0], [4.7532, 11.0908, 1.5844], [3.1688, 9.5064, 3.1688], [4.7532, 11.0908, 4.7532], [3.1688, 9.5064, 6.3376], [4.7532, 11.0908, 7.922], [3.1688, 9.5064, 9.5064], [4.7532, 11.0908, 11.0908], [6.3376, 0.0, 0.0], [7.922, 1.5844, 1.5844], [6.3376, 0.0, 3.1688], [7.922, 1.5844, 4.7532], [6.3376, 0.0, 6.3376], [7.922, 1.5844, 7.922], [6.3376, 0.0, 9.5064], [7.922, 1.5844, 11.0908], [6.3376, 3.1688, 0.0], [7.922, 4.7532, 1.5844], [6.3376, 3.1688, 3.1688], [7.922, 4.7532, 4.7532], [6.3376, 3.1688, 6.3376], [7.922, 4.7532, 7.922], [6.3376, 3.1688, 9.5064], [7.922, 4.7532, 11.0908], [6.3376, 6.3376, 0.0], [7.922, 7.922, 1.5844], [6.3376, 6.3376, 3.1688], [7.922, 7.922, 4.7532], [6.3376, 6.3376, 6.3376], [7.922, 7.922, 7.922], [6.3376, 6.3376, 9.5064], [7.922, 7.922, 11.0908], [6.3376, 9.5064, 0.0], [7.922, 11.0908, 1.5844], [6.3376, 9.5064, 3.1688], [7.922, 11.0908, 4.7532], [6.3376, 9.5064, 6.3376], [7.922, 11.0908, 7.922], [6.3376, 9.5064, 9.5064], [7.922, 11.0908, 11.0908], [9.5064, 0.0, 0.0], [11.0908, 1.5844, 1.5844], [9.5064, 0.0, 3.1688], [11.0908, 1.5844, 4.7532], [9.5064, 0.0, 6.3376], [11.0908, 1.5844, 7.922], [9.5064, 0.0, 9.5064], [11.0908, 1.5844, 11.0908], [9.5064, 3.1688, 0.0], [11.0908, 4.7532, 1.5844], [9.5064, 3.1688, 3.1688], [11.0908, 4.7532, 4.7532], [9.5064, 3.1688, 6.3376], [11.0908, 4.7532, 7.922], [9.5064, 3.1688, 9.5064], [11.0908, 4.7532, 11.0908], [9.5064, 6.3376, 0.0], [11.0908, 7.922, 1.5844], [9.5064, 6.3376, 3.1688], [11.0908, 7.922, 4.7532], [9.5064, 6.3376, 6.3376], [11.0908, 7.922, 7.922], [9.5064, 6.3376, 9.5064], [11.0908, 7.922, 11.0908], [9.5064, 9.5064, 0.0], [11.0908, 11.0908, 1.5844], [9.5064, 9.5064, 3.1688], [11.0908, 11.0908, 4.7532], [9.5064, 9.5064, 6.3376], [11.0908, 11.0908, 7.922], [9.5064, 9.5064, 9.5064], [11.0908, 11.0908, 11.0908]]}, "relaxed_by_dft_angstrom": {"symbols": ["W", "W", "W", "W", "W", "W", "W", "W", "W", "W", "W", "W", "W", "W", "W", "W", "W", "W", "W", "W", "W", "W", "W", "W", "W", "W", "W", "W", "W", "W", "W", "W", "W", "W", "W", "W", "W", "W", "W", "W", "W", "W", "W", "W", "W", "W", "W", "W", "W", "W", "W", "W", "W", "W", "W", "W", "W", "W", "W", "W", "W", "W", "W", "W", "W", "W", "W", "W", "W", "W", "W", "W", "W", "W", "W", "W", "W", "W", "W", "W", "W", "W", "W", "W", "W", "W", "W", "W", "W", "W", "W", "W", "W", "W", "W", "W", "W", "W", "W", "W", "W", "W", "W", "W", "W", "W", "W", "W", "W", "W", "W", "W", "W", "W", "W", "W", "W", "W", "W", "W", "W", "W", "W", "W", "W", "W", "W", "W"], "cell": [[12.6752, 0.0, 0.0], [0.0, 12.6752, 0.0], [0.0, 0.0, 12.6752]], "positions": [[-0.0, -0.0, -0.0], [1.5844, 1.5844, 1.5844], [-0.0, -0.0, 3.1688], [1.5844, 1.5844, 4.7532], [-0.0, -0.0, 6.3376], [1.5844, 1.5844, 7.922], [-0.0, -0.0, 9.5064], [1.5844, 1.5844, 11.0908], [-0.0, 3.1688, -0.0], [1.5844, 4.7532, 1.5844], [-0.0, 3.1688, 3.1688], [1.5844, 4.7532, 4.7532], [-0.0, 3.1688, 6.3376], [1.5844, 4.7532, 7.922], [-0.0, 3.1688, 9.5064], [1.5844, 4.7532, 11.0908], [-0.0, 6.3376, -0.0], [1.5844, 7.922, 1.5844], [-0.0, 6.3376, 3.1688], [1.5844, 7.922, 4.7532], [-0.0, 6.3376, 6.3376], [1.5844, 7.922, 7.922], [-0.0, 6.3376, 9.5064], [1.5844, 7.922, 11.0908], [-0.0, 9.5064, -0.0], [1.5844, 11.0908, 1.5844], [-0.0, 9.5064, 3.1688], [1.5844, 11.0908, 4.7532], [-0.0, 9.5064, 6.3376], [1.5844, 11.0908, 7.922], [-0.0, 9.5064, 9.5064], [1.5844, 11.0908, 11.0908], [3.1688, -0.0, -0.0], [4.7532, 1.5844, 1.5844], [3.1688, -0.0, 3.1688], [4.7532, 1.5844, 4.7532], [3.1688, -0.0, 6.3376], [4.7532, 1.5844, 7.922], [3.1688, -0.0, 9.5064], [4.7532, 1.5844, 11.0908], [3.1688, 3.1688, -0.0], [4.7532, 4.7532, 1.5844], [3.1688, 3.1688, 3.1688], [4.7532, 4.7532, 4.7532], [3.1688, 3.1688, 6.3376], [4.7532, 4.7532, 7.922], [3.1688, 3.1688, 9.5064], [4.7532, 4.7532, 11.0908], [3.1688, 6.3376, -0.0], [4.7532, 7.922, 1.5844], [3.1688, 6.3376, 3.1688], [4.7532, 7.922, 4.7532], [3.1688, 6.3376, 6.3376], [4.7532, 7.922, 7.922], [3.1688, 6.3376, 9.5064], [4.7532, 7.922, 11.0908], [3.1688, 9.5064, -0.0], [4.7532, 11.0908, 1.5844], [3.1688, 9.5064, 3.1688], [4.7532, 11.0908, 4.7532], [3.1688, 9.5064, 6.3376], [4.7532, 11.0908, 7.922], [3.1688, 9.5064, 9.5064], [4.7532, 11.0908, 11.0908], [6.3376, -0.0, -0.0], [7.922, 1.5844, 1.5844], [6.3376, -0.0, 3.1688], [7.922, 1.5844, 4.7532], [6.3376, -0.0, 6.3376], [7.922, 1.5844, 7.922], [6.3376, -0.0, 9.5064], [7.922, 1.5844, 11.0908], [6.3376, 3.1688, -0.0], [7.922, 4.7532, 1.5844], [6.3376, 3.1688, 3.1688], [7.922, 4.7532, 4.7532], [6.3376, 3.1688, 6.3376], [7.922, 4.7532, 7.922], [6.3376, 3.1688, 9.5064], [7.922, 4.7532, 11.0908], [6.3376, 6.3376, -0.0], [7.922, 7.922, 1.5844], [6.3376, 6.3376, 3.1688], [7.922, 7.922, 4.7532], [6.3376, 6.3376, 6.3376], [7.922, 7.922, 7.922], [6.3376, 6.3376, 9.5064], [7.922, 7.922, 11.0908], [6.3376, 9.5064, -0.0], [7.922, 11.0908, 1.5844], [6.3376, 9.5064, 3.1688], [7.922, 11.0908, 4.7532], [6.3376, 9.5064, 6.3376], [7.922, 11.0908, 7.922], [6.3376, 9.5064, 9.5064], [7.922, 11.0908, 11.0908], [9.5064, -0.0, -0.0], [11.0908, 1.5844, 1.5844], [9.5064, -0.0, 3.1688], [11.0908, 1.5844, 4.7532], [9.5064, -0.0, 6.3376], [11.0908, 1.5844, 7.922], [9.5064, -0.0, 9.5064], [11.0908, 1.5844, 11.0908], [9.5064, 3.1688, -0.0], [11.0908, 4.7532, 1.5844], [9.5064, 3.1688, 3.1688], [11.0908, 4.7532, 4.7532], [9.5064, 3.1688, 6.3376], [11.0908, 4.7532, 7.922], [9.5064, 3.1688, 9.5064], [11.0908, 4.7532, 11.0908], [9.5064, 6.3376, -0.0], [11.0908, 7.922, 1.5844], [9.5064, 6.3376, 3.1688], [11.0908, 7.922, 4.7532], [9.5064, 6.3376, 6.3376], [11.0908, 7.922, 7.922], [9.5064, 6.3376, 9.5064], [11.0908, 7.922, 11.0908], [9.5064, 9.5064, -0.0], [11.0908, 11.0908, 1.5844], [9.5064, 9.5064, 3.1688], [11.0908, 11.0908, 4.7532], [9.5064, 9.5064, 6.3376], [11.0908, 11.0908, 7.922], [9.5064, 9.5064, 9.5064], [11.0908, 11.0908, 11.0908]]}}, {"cell": "grain with one Na", "site": "in place of one W, 14 neighbours at 2.78–3.15 Å and the next at 4.49", "energy_from_the_grain_eV": 0.0, "k_mesh": [6, 6, 6], "energy_eV": -1321941.522167564, "stress_GPa": [[-0.0938, 0.0, -0.0], [0.0, -0.0938, -0.0], [-0.0, -0.0, -0.0938]], "total_site_moment_bohr_magnetons": 0.0, "start_made_by": "relaxation in the learned potential PET-OMat", "start_angstrom": {"symbols": ["Na", "W", "W", "W", "W", "W", "W", "W", "W", "W", "W", "W", "W", "W", "W", "W", "W", "W", "W", "W", "W", "W", "W", "W", "W", "W", "W", "W", "W", "W", "W", "W", "W", "W", "W", "W", "W", "W", "W", "W", "W", "W", "W", "W", "W", "W", "W", "W", "W", "W", "W", "W", "W", "W", "W", "W", "W", "W", "W", "W", "W", "W", "W", "W", "W", "W", "W", "W", "W", "W", "W", "W", "W", "W", "W", "W", "W", "W", "W", "W", "W", "W", "W", "W", "W", "W", "W", "W", "W", "W", "W", "W", "W", "W", "W", "W", "W", "W", "W", "W", "W", "W", "W", "W", "W", "W", "W", "W", "W", "W", "W", "W", "W", "W", "W", "W", "W", "W", "W", "W", "W", "W", "W", "W", "W", "W", "W", "W"], "cell": [[12.6752, 0.0, 0.0], [0.0, 12.6752, 0.0], [0.0, 0.0, 12.6752]], "positions": [[0.000457, 0.001355, 0.004553], [1.606579, 1.607477, 1.610675], [0.000457, 0.001355, 3.157151], [1.584546, 1.585445, 4.764426], [0.000457, 0.001355, 6.342153], [1.584546, 1.585445, 7.91988], [0.000457, 0.001355, 9.527154], [1.606579, 1.607477, 11.073631], [0.000457, 3.153954, 0.004553], [1.584546, 4.761229, 1.588642], [0.000457, 3.17085, 3.174047], [1.584034, 4.753393, 4.75659], [0.000457, 3.169209, 6.342153], [1.584034, 4.753393, 7.927715], [0.000457, 3.17085, 9.510258], [1.584546, 4.761229, 11.095664], [0.000457, 6.338955, 0.004553], [1.584546, 7.916682, 1.588642], [0.000457, 6.338955, 3.172407], [1.584034, 7.924518, 4.75659], [0.000457, 6.338955, 6.342153], [1.584034, 7.924518, 7.927715], [0.000457, 6.338955, 9.511899], [1.584546, 7.916682, 11.095664], [0.000457, 9.523957, 0.004553], [1.606579, 11.070433, 1.610675], [0.000457, 9.507061, 3.174047], [1.584546, 11.092466, 4.764426], [0.000457, 9.508702, 6.342153], [1.584546, 11.092466, 7.91988], [0.000457, 9.507061, 9.510258], [1.606579, 11.070433, 11.073631], [3.153056, 0.001355, 0.004553], [4.76033, 1.585445, 1.588642], [3.169952, 0.001355, 3.174047], [4.752495, 1.584932, 4.75659], [3.168311, 0.001355, 6.342153], [4.752495, 1.584932, 7.927715], [3.169952, 0.001355, 9.510258], [4.76033, 1.585445, 11.095664], [3.169952, 3.17085, 0.004553], [4.752495, 4.753393, 1.588129], [3.166092, 3.166991, 3.170188], [4.753863, 4.754761, 4.757958], [3.16959, 3.170488, 6.342153], [4.753863, 4.754761, 7.926347], [3.166092, 3.166991, 9.514118], [4.752495, 4.753393, 11.096176], [3.168311, 6.338955, 0.004553], [4.752495, 7.924518, 1.588129], [3.16959, 6.338955, 3.173686], [4.753863, 7.92315, 4.757958], [3.170292, 6.338955, 6.342153], [4.753863, 7.92315, 7.926347], [3.16959, 6.338955, 9.51062], [4.752495, 7.924518, 11.096176], [3.169952, 9.507061, 0.004553], [4.76033, 11.092466, 1.588642], [3.166092, 9.51092, 3.170188], [4.752495, 11.092979, 4.75659], [3.16959, 9.507423, 6.342153], [4.752495, 11.092979, 7.927715], [3.166092, 9.51092, 9.514118], [4.76033, 11.092466, 11.095664], [6.338057, 0.001355, 0.004553], [7.915784, 1.585445, 1.588642], [6.338057, 0.001355, 3.172407], [7.92362, 1.584932, 4.75659], [6.338057, 0.001355, 6.342153], [7.92362, 1.584932, 7.927715], [6.338057, 0.001355, 9.511899], [7.915784, 1.585445, 11.095664], [6.338057, 3.169209, 0.004553], [7.92362, 4.753393, 1.588129], [6.338057, 3.170488, 3.173686], [7.922252, 4.754761, 4.757958], [6.338057, 3.17119, 6.342153], [7.922252, 4.754761, 7.926347], [6.338057, 3.170488, 9.51062], [7.92362, 4.753393, 11.096176], [6.338057, 6.338955, 0.004553], [7.92362, 7.924518, 1.588129], [6.338057, 6.338955, 3.174387], [7.922252, 7.92315, 4.757958], [6.338057, 6.338955, 6.342153], [7.922252, 7.92315, 7.926347], [6.338057, 6.338955, 9.509918], [7.92362, 7.924518, 11.096176], [6.338057, 9.508702, 0.004553], [7.915784, 11.092466, 1.588642], [6.338057, 9.507423, 3.173686], [7.92362, 11.092979, 4.75659], [6.338057, 9.506721, 6.342153], [7.92362, 11.092979, 7.927715], [6.338057, 9.507423, 9.51062], [7.915784, 11.092466, 11.095664], [9.523059, 0.001355, 0.004553], [11.069535, 1.607477, 1.610675], [9.506163, 0.001355, 3.174047], [11.091568, 1.585445, 4.764426], [9.507803, 0.001355, 6.342153], [11.091568, 1.585445, 7.91988], [9.506163, 0.001355, 9.510258], [11.069535, 1.607477, 11.073631], [9.506163, 3.17085, 0.004553], [11.091568, 4.761229, 1.588642], [9.510022, 3.166991, 3.170188], [11.092081, 4.753393, 4.75659], [9.506524, 3.170488, 6.342153], [11.092081, 4.753393, 7.927715], [9.510022, 3.166991, 9.514118], [11.091568, 4.761229, 11.095664], [9.507803, 6.338955, 0.004553], [11.091568, 7.916682, 1.588642], [9.506524, 6.338955, 3.173686], [11.092081, 7.924518, 4.75659], [9.505823, 6.338955, 6.342153], [11.092081, 7.924518, 7.927715], [9.506524, 6.338955, 9.51062], [11.091568, 7.916682, 11.095664], [9.506163, 9.507061, 0.004553], [11.069535, 11.070433, 1.610675], [9.510022, 9.51092, 3.170188], [11.091568, 11.092466, 4.764426], [9.506524, 9.507423, 6.342153], [11.091568, 11.092466, 7.91988], [9.510022, 9.51092, 9.514118], [11.069535, 11.070433, 11.073631]]}, "relaxed_by_dft_angstrom": {"symbols": ["Na", "W", "W", "W", "W", "W", "W", "W", "W", "W", "W", "W", "W", "W", "W", "W", "W", "W", "W", "W", "W", "W", "W", "W", "W", "W", "W", "W", "W", "W", "W", "W", "W", "W", "W", "W", "W", "W", "W", "W", "W", "W", "W", "W", "W", "W", "W", "W", "W", "W", "W", "W", "W", "W", "W", "W", "W", "W", "W", "W", "W", "W", "W", "W", "W", "W", "W", "W", "W", "W", "W", "W", "W", "W", "W", "W", "W", "W", "W", "W", "W", "W", "W", "W", "W", "W", "W", "W", "W", "W", "W", "W", "W", "W", "W", "W", "W", "W", "W", "W", "W", "W", "W", "W", "W", "W", "W", "W", "W", "W", "W", "W", "W", "W", "W", "W", "W", "W", "W", "W", "W", "W", "W", "W", "W", "W", "W", "W"], "cell": [[12.6752, 0.0, 0.0], [0.0, 12.6752, 0.0], [0.0, 0.0, 12.6752]], "positions": [[0.000457, 0.001355, 0.004553], [1.60833, 1.609229, 1.612426], [0.000457, 0.001355, 3.153986], [1.584863, 1.585761, 4.765462], [0.000457, 0.001355, 6.342153], [1.584863, 1.585761, 7.918844], [0.000457, 0.001355, 9.53032], [1.60833, 1.609229, 11.07188], [0.000457, 3.150788, 0.004553], [1.584863, 4.762264, 1.588959], [0.000457, 3.173246, 3.176444], [1.583942, 4.754078, 4.757276], [0.000457, 3.170198, 6.342153], [1.583942, 4.754078, 7.92703], [0.000457, 3.173246, 9.507862], [1.584863, 4.762264, 11.095347], [0.000457, 6.338955, 0.004553], [1.584863, 7.915646, 1.588959], [0.000457, 6.338955, 3.173395], [1.583942, 7.923832, 4.757276], [0.000457, 6.338955, 6.342153], [1.583942, 7.923832, 7.92703], [0.000457, 6.338955, 9.51091], [1.584863, 7.915646, 11.095347], [0.000457, 9.527122, 0.004553], [1.60833, 11.068682, 1.612426], [0.000457, 9.504664, 3.176444], [1.584863, 11.09215, 4.765462], [0.000457, 9.507713, 6.342153], [1.584863, 11.09215, 7.918844], [0.000457, 9.504664, 9.507862], [1.60833, 11.068682, 11.07188], [3.14989, 0.001355, 0.004553], [4.761366, 1.585761, 1.588959], [3.172348, 0.001355, 3.176444], [4.75318, 1.58484, 4.757276], [3.1693, 0.001355, 6.342153], [4.75318, 1.58484, 7.92703], [3.172348, 0.001355, 9.507862], [4.761366, 1.585761, 11.095347], [3.172348, 3.173246, 0.004553], [4.75318, 4.754078, 1.588038], [3.166281, 3.167179, 3.170377], [4.753827, 4.754725, 4.757922], [3.169519, 3.170417, 6.342153], [4.753827, 4.754725, 7.926383], [3.166281, 3.167179, 9.513929], [4.75318, 4.754078, 11.096268], [3.1693, 6.338955, 0.004553], [4.75318, 7.923832, 1.588038], [3.169519, 6.338955, 3.173615], [4.753827, 7.923186, 4.757922], [3.171679, 6.338955, 6.342153], [4.753827, 7.923186, 7.926383], [3.169519, 6.338955, 9.510691], [4.75318, 7.923832, 11.096268], [3.172348, 9.504664, 0.004553], [4.761366, 11.09215, 1.588959], [3.166281, 9.510731, 3.170377], [4.75318, 11.09307, 4.757276], [3.169519, 9.507493, 6.342153], [4.75318, 11.09307, 7.92703], [3.166281, 9.510731, 9.513929], [4.761366, 11.09215, 11.095347], [6.338057, 0.001355, 0.004553], [7.914748, 1.585761, 1.588959], [6.338057, 0.001355, 3.173395], [7.922934, 1.58484, 4.757276], [6.338057, 0.001355, 6.342153], [7.922934, 1.58484, 7.92703], [6.338057, 0.001355, 9.51091], [7.914748, 1.585761, 11.095347], [6.338057, 3.170198, 0.004553], [7.922934, 4.754078, 1.588038], [6.338057, 3.170417, 3.173615], [7.922288, 4.754725, 4.757922], [6.338057, 3.172577, 6.342153], [7.922288, 4.754725, 7.926383], [6.338057, 3.170417, 9.510691], [7.922934, 4.754078, 11.096268], [6.338057, 6.338955, 0.004553], [7.922934, 7.923832, 1.588038], [6.338057, 6.338955, 3.175775], [7.922288, 7.923186, 4.757922], [6.338057, 6.338955, 6.342153], [7.922288, 7.923186, 7.926383], [6.338057, 6.338955, 9.508531], [7.922934, 7.923832, 11.096268], [6.338057, 9.507713, 0.004553], [7.914748, 11.09215, 1.588959], [6.338057, 9.507493, 3.173615], [7.922934, 11.09307, 4.757276], [6.338057, 9.505333, 6.342153], [7.922934, 11.09307, 7.92703], [6.338057, 9.507493, 9.510691], [7.914748, 11.09215, 11.095347], [9.526224, 0.001355, 0.004553], [11.067784, 1.609229, 1.612426], [9.503766, 0.001355, 3.176444], [11.091251, 1.585761, 4.765462], [9.506815, 0.001355, 6.342153], [11.091251, 1.585761, 7.918844], [9.503766, 0.001355, 9.507862], [11.067784, 1.609229, 11.07188], [9.503766, 3.173246, 0.004553], [11.091251, 4.762264, 1.588959], [9.509833, 3.167179, 3.170377], [11.092172, 4.754078, 4.757276], [9.506595, 3.170417, 6.342153], [11.092172, 4.754078, 7.92703], [9.509833, 3.167179, 9.513929], [11.091251, 4.762264, 11.095347], [9.506815, 6.338955, 0.004553], [11.091251, 7.915646, 1.588959], [9.506595, 6.338955, 3.173615], [11.092172, 7.923832, 4.757276], [9.504435, 6.338955, 6.342153], [11.092172, 7.923832, 7.92703], [9.506595, 6.338955, 9.510691], [11.091251, 7.915646, 11.095347], [9.503766, 9.504664, 0.004553], [11.067784, 11.068682, 1.612426], [9.509833, 9.510731, 3.170377], [11.091251, 11.09215, 4.765462], [9.506595, 9.507493, 6.342153], [11.091251, 11.09215, 7.918844], [9.509833, 9.510731, 9.513929], [11.067784, 11.068682, 11.07188]]}}, {"cell": "clean Σ3(111) tilt boundary", "k_mesh": [5, 5, 2], "energy_eV": -998118.0298213629, "stress_GPa": [[3.2011, 0.0045, -0.0], [0.0045, 3.2063, 0.0], [-0.0, 0.0, 0.6049]], "total_site_moment_bohr_magnetons": 0.0, "start_made_by": "relaxation in the learned potential PET-OMat", "start_angstrom": {"symbols": ["W", "W", "W", "W", "W", "W", "W", "W", "W", "W", "W", "W", "W", "W", "W", "W", "W", "W", "W", "W", "W", "W", "W", "W", "W", "W", "W", "W", "W", "W", "W", "W", "W", "W", "W", "W", "W", "W", "W", "W", "W", "W", "W", "W", "W", "W", "W", "W", "W", "W", "W", "W", "W", "W", "W", "W", "W", "W", "W", "W", "W", "W", "W", "W", "W", "W", "W", "W", "W", "W", "W", "W", "W", "W", "W", "W", "W", "W", "W", "W", "W", "W", "W", "W", "W", "W", "W", "W", "W", "W", "W", "W", "W", "W", "W", "W"], "cell": [[8.96272, -0.0, -0.0], [4.48136, 7.761943, -0.0], [-2.24068, 1.293657, 22.683283]], "positions": [[3.373783, 1.951391, 17.48035], [5.614534, 3.245007, 18.725477], [7.855053, 4.538757, 19.48855], [3.374066, 1.951228, 20.377689], [5.614447, 3.245057, 21.345914], [7.854928, 4.538829, 22.229298], [1.132801, 0.657908, 0.478503], [3.373283, 1.95168, 1.361887], [5.613664, 3.245509, 2.330112], [1.132676, 0.65798, 3.219251], [3.373195, 1.95173, 3.982324], [5.613946, 3.245346, 5.227451], [5.614208, 3.245195, 16.236951], [3.373164, 4.539063, 15.473301], [3.37325, 1.951699, 14.583852], [5.613972, 3.245331, 13.614098], [3.37338, 4.538938, 12.741907], [3.373524, 1.95154, 11.819066], [5.614205, 3.245197, 10.888735], [1.132989, 0.657799, 9.965894], [3.373757, 1.951406, 9.093703], [5.614479, 3.245039, 8.123949], [1.133206, 0.657674, 7.2345], [3.373521, 1.951542, 6.47085], [5.614463, 5.832362, 17.48035], [7.855214, 7.125979, 18.725477], [10.095733, 8.419729, 19.48855], [5.614745, 5.832199, 20.377689], [7.855127, 7.126029, 21.345914], [10.095608, 8.419801, 22.229298], [3.373481, 4.538879, 0.478503], [5.613963, 5.832651, 1.361887], [7.854344, 7.126481, 2.330112], [3.373356, 4.538952, 3.219251], [5.613875, 5.832702, 3.982324], [7.854626, 7.126318, 5.227451], [7.854888, 7.126167, 16.236951], [5.613844, 8.420034, 15.473301], [5.61393, 5.83267, 14.583852], [7.854652, 7.126303, 13.614098], [5.61406, 8.419909, 12.741907], [5.614204, 5.832512, 11.819066], [7.854885, 7.126169, 10.888735], [3.373669, 4.538771, 9.965894], [5.614437, 5.832377, 9.093703], [7.855159, 7.12601, 8.123949], [3.373886, 4.538646, 7.2345], [5.614201, 5.832514, 6.47085], [-1.107577, 1.951391, 17.48035], [1.133174, 3.245007, 18.725477], [3.373693, 4.538757, 19.48855], [-1.107294, 1.951228, 20.377689], [1.133087, 3.245057, 21.345914], [3.373568, 4.538829, 22.229298], [5.614161, 0.657908, 0.478503], [7.854642, 1.95168, 1.361887], [10.095024, 3.245509, 2.330112], [5.614036, 0.65798, 3.219251], [7.854555, 1.95173, 3.982324], [10.095306, 3.245346, 5.227451], [1.132848, 3.245195, 16.236951], [7.854524, 4.539063, 15.473301], [7.85461, 1.951699, 14.583852], [1.132612, 3.245331, 13.614098], [7.85474, 4.538938, 12.741907], [7.854884, 1.95154, 11.819066], [1.132845, 3.245197, 10.888735], [5.614349, 0.657799, 9.965894], [7.855117, 1.951406, 9.093703], [1.133119, 3.245039, 8.123949], [5.614566, 0.657674, 7.2345], [7.854881, 1.951542, 6.47085], [1.133103, 5.832362, 17.48035], [3.373854, 7.125979, 18.725477], [5.614373, 8.419729, 19.48855], [1.133386, 5.832199, 20.377689], [3.373767, 7.126029, 21.345914], [5.614248, 8.419801, 22.229298], [7.854841, 4.538879, 0.478503], [10.095322, 5.832651, 1.361887], [12.335704, 7.126481, 2.330112], [7.854716, 4.538952, 3.219251], [10.095235, 5.832702, 3.982324], [12.335986, 7.126318, 5.227451], [3.373528, 7.126167, 16.236951], [10.095204, 8.420034, 15.473301], [10.09529, 5.83267, 14.583852], [3.373292, 7.126303, 13.614098], [10.09542, 8.419909, 12.741907], [10.095564, 5.832512, 11.819066], [3.373525, 7.126169, 10.888735], [7.855029, 4.538771, 9.965894], [10.095797, 5.832377, 9.093703], [3.373799, 7.12601, 8.123949], [7.855245, 4.538646, 7.2345], [10.095561, 5.832514, 6.47085]]}, "relaxed_by_dft_angstrom": {"symbols": ["W", "W", "W", "W", "W", "W", "W", "W", "W", "W", "W", "W", "W", "W", "W", "W", "W", "W", "W", "W", "W", "W", "W", "W", "W", "W", "W", "W", "W", "W", "W", "W", "W", "W", "W", "W", "W", "W", "W", "W", "W", "W", "W", "W", "W", "W", "W", "W", "W", "W", "W", "W", "W", "W", "W", "W", "W", "W", "W", "W", "W", "W", "W", "W", "W", "W", "W", "W", "W", "W", "W", "W", "W", "W", "W", "W", "W", "W", "W", "W", "W", "W", "W", "W", "W", "W", "W", "W", "W", "W", "W", "W", "W", "W", "W", "W"], "cell": [[8.96272, 0.0, 0.0], [4.48136, 7.761943, 0.0], [-2.24068, 1.293657, 22.683283]], "positions": [[3.37345, 1.951583, 17.48807], [5.614173, 3.245215, 18.728719], [7.8549, 4.538845, 19.471028], [3.373553, 1.951524, 20.388191], [5.614162, 3.245222, 21.335154], [7.854886, 4.538853, 22.244527], [1.132843, 0.657884, 0.463274], [3.373567, 1.951516, 1.372647], [5.614177, 3.245213, 2.31961], [1.132829, 0.657892, 3.236773], [3.373556, 1.951522, 3.979082], [5.61428, 3.245154, 5.219731], [5.614155, 3.245226, 16.237531], [3.373458, 4.538893, 15.479676], [3.373469, 1.951572, 14.577424], [5.614112, 3.245251, 13.626086], [3.373487, 4.538876, 12.730171], [3.373558, 1.951521, 11.828872], [5.614171, 3.245217, 10.878929], [1.132883, 0.657861, 9.97763], [3.373617, 1.951486, 9.081715], [5.614261, 3.245165, 8.130377], [1.132911, 0.657844, 7.228125], [3.373575, 1.951511, 6.47027], [5.61413, 5.832555, 17.48807], [7.854853, 7.126187, 18.728719], [10.09558, 8.419817, 19.471028], [5.614233, 5.832495, 20.388191], [7.854842, 7.126193, 21.335154], [10.095566, 8.419825, 22.244527], [3.373523, 4.538855, 0.463274], [5.614247, 5.832487, 1.372647], [7.854857, 7.126185, 2.31961], [3.373509, 4.538863, 3.236773], [5.614236, 5.832494, 3.979082], [7.85496, 7.126125, 5.219731], [7.854835, 7.126198, 16.237531], [5.614138, 8.419864, 15.479676], [5.614149, 5.832544, 14.577424], [7.854792, 7.126222, 13.626086], [5.614167, 8.419848, 12.730171], [5.614238, 5.832492, 11.828872], [7.854851, 7.126188, 10.878929], [3.373563, 4.538832, 9.97763], [5.614297, 5.832458, 9.081715], [7.854941, 7.126136, 8.130377], [3.373591, 4.538816, 7.228125], [5.614255, 5.832483, 6.47027], [-1.10791, 1.951583, 17.48807], [1.132813, 3.245215, 18.728719], [3.37354, 4.538845, 19.471028], [-1.107807, 1.951524, 20.388191], [1.132802, 3.245222, 21.335154], [3.373526, 4.538853, 22.244527], [5.614203, 0.657884, 0.463274], [7.854927, 1.951516, 1.372647], [10.095537, 3.245213, 2.31961], [5.614189, 0.657892, 3.236773], [7.854916, 1.951522, 3.979082], [10.09564, 3.245154, 5.219731], [1.132795, 3.245226, 16.237531], [7.854818, 4.538893, 15.479676], [7.854829, 1.951572, 14.577424], [1.132752, 3.245251, 13.626086], [7.854847, 4.538876, 12.730171], [7.854918, 1.951521, 11.828872], [1.132811, 3.245217, 10.878929], [5.614243, 0.657861, 9.97763], [7.854977, 1.951486, 9.081715], [1.132901, 3.245165, 8.130377], [5.614271, 0.657844, 7.228125], [7.854935, 1.951511, 6.47027], [1.13277, 5.832555, 17.48807], [3.373493, 7.126187, 18.728719], [5.61422, 8.419817, 19.471028], [1.132873, 5.832495, 20.388191], [3.373482, 7.126193, 21.335154], [5.614206, 8.419825, 22.244527], [7.854883, 4.538855, 0.463274], [10.095607, 5.832487, 1.372647], [12.336217, 7.126185, 2.31961], [7.854869, 4.538863, 3.236773], [10.095596, 5.832494, 3.979082], [12.33632, 7.126125, 5.219731], [3.373475, 7.126198, 16.237531], [10.095498, 8.419864, 15.479676], [10.095509, 5.832544, 14.577424], [3.373432, 7.126222, 13.626086], [10.095527, 8.419848, 12.730171], [10.095598, 5.832492, 11.828872], [3.373491, 7.126188, 10.878929], [7.854923, 4.538832, 9.97763], [10.095657, 5.832458, 9.081715], [3.373581, 7.126136, 8.130377], [7.854951, 4.538816, 7.228125], [10.095615, 5.832483, 6.47027]]}}, {"cell": "Σ3(111) tilt boundary with one Na", "site": "in place of one W, 0.0 Å from site 3, 14 neighbours at 2.92–3.26 Å and the next at 4.48", "energy_from_the_grain_eV": -1.042, "k_mesh": [5, 5, 2], "energy_eV": -989206.6258594666, "stress_GPa": [[2.4895, 0.0013, -0.001], [0.0013, 2.491, 0.0006], [-0.001, 0.0006, 0.012]], "total_site_moment_bohr_magnetons": 0.0, "start_made_by": "relaxation in the learned potential PET-OMat", "start_angstrom": {"symbols": ["W", "W", "W", "W", "W", "W", "W", "W", "W", "W", "W", "W", "W", "W", "W", "W", "W", "W", "W", "W", "W", "W", "W", "W", "W", "W", "W", "W", "W", "W", "W", "W", "W", "W", "W", "W", "W", "W", "W", "W", "W", "W", "W", "W", "W", "W", "W", "W", "W", "W", "W", "W", "W", "W", "W", "W", "W", "W", "W", "Na", "W", "W", "W", "W", "W", "W", "W", "W", "W", "W", "W", "W", "W", "W", "W", "W", "W", "W", "W", "W", "W", "W", "W", "W", "W", "W", "W", "W", "W", "W", "W", "W", "W", "W", "W", "W"], "cell": [[8.96272, 0.0, 0.0], [4.48136, 7.761943, 0.0], [-2.24068, 1.293657, 22.683283]], "positions": [[3.374761, 1.955267, 17.491635], [5.615439, 3.248926, 18.731031], [7.855856, 4.542735, 19.468813], [3.374825, 1.955232, 20.386837], [5.614928, 3.249024, 21.33358], [7.855979, 4.542663, 22.243571], [1.133965, 0.663555, 0.455898], [3.381322, 1.95148, 1.365639], [5.61531, 3.26652, 2.298949], [1.133708, 0.663432, 3.241837], [3.433432, 1.921393, 3.962921], [5.616754, 3.272397, 5.223911], [5.614326, 3.249695, 16.24305], [3.373806, 4.543144, 15.488003], [3.374291, 1.955539, 14.587272], [5.614846, 3.249488, 13.635683], [3.373049, 4.542024, 12.740749], [3.37497, 1.955148, 11.840254], [5.615158, 3.253444, 10.893152], [1.133821, 0.663813, 9.994162], [3.381114, 1.951599, 9.098116], [5.614913, 3.266275, 8.160953], [1.13324, 0.663532, 7.233811], [3.430978, 1.922811, 6.494336], [5.615381, 5.836274, 17.492151], [7.856118, 7.129897, 18.731031], [10.09675, 8.423583, 19.469471], [5.616591, 5.835575, 20.387352], [7.855779, 7.130291, 21.33358], [10.100329, 8.421517, 22.239282], [3.373018, 4.54171, 0.455898], [5.615264, 5.836342, 1.375167], [7.840817, 7.121212, 2.298949], [3.372997, 4.541994, 3.241837], [5.615812, 5.836026, 3.987322], [7.83645, 7.117023, 5.223911], [7.854897, 7.130477, 16.24305], [5.614476, 8.4241, 15.488003], [5.614922, 5.836539, 14.586975], [7.855337, 7.130131, 13.635683], [5.615069, 8.425316, 12.740749], [5.615265, 5.836341, 11.841231], [7.852066, 7.127881, 10.893152], [3.372724, 4.541706, 9.994162], [5.615143, 5.836411, 9.08932], [7.840832, 7.121679, 8.160953], [3.372676, 4.542349, 7.233811], [5.614453, 5.83681, 6.473342], [-1.106539, 1.95522, 17.492016], [1.13407, 3.24893, 18.730744], [3.374501, 4.54295, 19.469366], [-1.106531, 1.956503, 20.387383], [1.133995, 3.248975, 21.333359], [3.374706, 4.546844, 22.239214], [5.615328, 0.661676, 0.456561], [7.84901, 1.951635, 1.365894], [10.097051, 3.24878, 2.300571], [5.615282, 0.661703, 3.24603], [7.798316, 1.921162, 3.963287], [10.09789, 3.248296, 5.223961], [1.133069, 3.249509, 16.242398], [7.855133, 4.543153, 15.4881], [7.855403, 1.955528, 14.587354], [1.133452, 3.249289, 13.635144], [7.857171, 4.541977, 12.740882], [7.855422, 1.955112, 11.840365], [1.133655, 3.249171, 10.887515], [5.615081, 0.661818, 9.9925], [7.848566, 1.95154, 9.098068], [1.133628, 3.249187, 8.159145], [5.614126, 0.662368, 7.225379], [7.798782, 1.92292, 6.494753], [1.134152, 5.836211, 17.492016], [3.374707, 7.129928, 18.730746], [5.614992, 8.423594, 19.469366], [1.133046, 5.835563, 20.387383], [3.374436, 7.130084, 21.332841], [5.611722, 8.42147, 22.239214], [7.857561, 4.541751, 0.456103], [10.096392, 5.844215, 1.365894], [12.352574, 7.121183, 2.298895], [7.857965, 4.541517, 3.242722], [10.097434, 5.903353, 3.963287], [12.358335, 7.117856, 5.223987], [3.373741, 7.130485, 16.242669], [10.095755, 8.424158, 15.487971], [10.096216, 5.836731, 14.587354], [3.374361, 7.130127, 13.635571], [10.096429, 8.423769, 12.741127], [10.096587, 5.836923, 11.840365], [3.37827, 7.127871, 10.893067], [7.85752, 4.541774, 9.994171], [10.096251, 5.844645, 9.098068], [3.388844, 7.121766, 8.161055], [7.856332, 4.54246, 7.234097], [10.096146, 5.90207, 6.494753]]}, "relaxed_by_dft_angstrom": {"symbols": ["W", "W", "W", "W", "W", "W", "W", "W", "W", "W", "W", "W", "W", "W", "W", "W", "W", "W", "W", "W", "W", "W", "W", "W", "W", "W", "W", "W", "W", "W", "W", "W", "W", "W", "W", "W", "W", "W", "W", "W", "W", "W", "W", "W", "W", "W", "W", "W", "W", "W", "W", "W", "W", "W", "W", "W", "W", "W", "W", "Na", "W", "W", "W", "W", "W", "W", "W", "W", "W", "W", "W", "W", "W", "W", "W", "W", "W", "W", "W", "W", "W", "W", "W", "W", "W", "W", "W", "W", "W", "W", "W", "W", "W", "W", "W", "W"], "cell": [[8.96272, 0.0, 0.0], [4.48136, 7.761943, 0.0], [-2.24068, 1.293657, 22.683283]], "positions": [[3.374422, 1.955463, 17.494734], [5.61381, 3.24721, 18.729358], [7.855982, 4.542662, 19.471904], [3.37495, 1.955159, 20.384271], [5.610808, 3.246204, 21.333822], [7.856233, 4.542518, 22.240652], [1.134161, 0.665658, 0.45838], [3.383051, 1.950482, 1.362865], [5.61539, 3.272138, 2.301031], [1.133962, 0.67092, 3.242534], [3.442581, 1.916112, 3.95999], [5.61506, 3.28126, 5.223066], [5.616246, 3.250805, 16.243853], [3.373922, 4.543193, 15.492289], [3.375637, 1.954762, 14.591426], [5.614667, 3.251255, 13.636469], [3.371317, 4.540923, 12.745694], [3.37749, 1.953692, 11.840925], [5.614856, 3.253757, 10.89867], [1.133471, 0.666441, 9.991092], [3.383668, 1.950125, 9.098604], [5.614839, 3.271811, 8.159884], [1.133513, 0.670561, 7.228114], [3.440556, 1.917281, 6.497315], [5.614976, 5.836508, 17.489416], [7.856791, 7.132167, 18.729358], [10.098564, 8.422536, 19.468414], [5.619019, 5.834174, 20.379454], [7.856161, 7.135269, 21.333822], [10.101114, 8.421064, 22.233444], [3.371296, 4.540489, 0.45838], [5.615342, 5.836297, 1.376197], [7.835992, 7.118334, 2.301031], [3.366639, 4.53803, 3.242534], [5.615324, 5.836307, 3.985167], [7.827927, 7.114059, 5.223066], [7.854895, 7.128259, 16.243853], [5.614492, 8.423975, 15.492289], [5.614473, 5.836798, 14.584274], [7.853716, 7.129402, 13.636469], [5.615156, 8.427366, 12.745694], [5.614969, 5.836512, 11.833684], [7.851644, 7.127987, 10.89867], [3.370273, 4.540695, 9.991092], [5.614807, 5.836605, 9.086145], [7.836001, 7.118975, 8.159884], [3.366726, 4.538598, 7.228114], [5.615081, 5.836447, 6.472762], [-1.106917, 1.955281, 17.49361], [1.135875, 3.247889, 18.728254], [3.375038, 4.544479, 19.467785], [-1.106464, 1.958932, 20.380056], [1.138773, 3.246216, 21.333546], [3.374873, 4.547532, 22.233115], [5.615496, 0.661579, 0.458026], [7.848035, 1.950497, 1.362783], [10.096894, 3.248871, 2.306561], [5.615392, 0.661639, 3.22833], [7.78814, 1.916338, 3.960004], [10.096172, 3.249288, 5.23076], [1.132221, 3.249999, 16.242092], [7.855912, 4.542703, 15.490395], [7.854157, 1.954286, 14.589247], [1.133739, 3.249123, 13.633747], [7.858457, 4.541233, 12.745142], [7.852213, 1.953759, 11.840866], [1.13342, 3.249306, 10.892139], [5.614928, 0.661907, 9.994158], [7.846133, 1.949893, 9.098714], [1.133644, 3.249177, 8.155818], [5.614793, 0.661985, 7.24122], [7.789002, 1.917128, 6.497477], [1.133911, 5.836508, 17.49361], [3.374439, 7.130083, 18.733597], [5.613936, 8.422365, 19.467785], [1.130975, 5.83429, 20.380056], [3.374782, 7.129884, 21.33875], [5.61121, 8.420982, 22.233115], [7.859673, 4.540532, 0.458442], [10.09689, 5.845628, 1.362783], [12.357618, 7.118271, 2.301174], [7.863857, 4.538116, 3.242056], [10.096525, 5.914578, 3.960004], [12.364642, 7.114215, 5.223264], [3.37495, 7.129788, 16.247128], [10.096714, 8.423604, 15.49187], [10.096669, 5.83843, 14.589247], [3.375983, 7.129191, 13.636923], [10.096014, 8.424008, 12.744364], [10.096154, 5.840378, 11.840866], [3.378117, 7.127959, 10.899157], [7.85955, 4.540602, 9.990901], [10.096462, 5.847577, 9.098714], [3.393741, 7.118938, 8.159821], [7.863314, 4.538429, 7.228155], [10.096272, 5.913436, 6.497477]]}}, {"cell": "Σ3(111) tilt boundary with one Na", "site": "in place of one W, 0.5 Å from site 2, 3 neighbours at 2.70 Å and the next at 2.94", "energy_from_the_grain_eV": -0.937, "k_mesh": [5, 5, 2], "energy_eV": -989206.5249701706, "stress_GPa": [[2.624, 0.0011, 0.0016], [0.0011, 2.6252, -0.0009], [0.0016, -0.0009, 0.4147]], "total_site_moment_bohr_magnetons": 0.0, "start_made_by": "relaxation in the learned potential PET-OMat", "start_angstrom": {"symbols": ["W", "W", "W", "W", "W", "W", "W", "W", "W", "Na", "W", "W", "W", "W", "W", "W", "W", "W", "W", "W", "W", "W", "W", "W", "W", "W", "W", "W", "W", "W", "W", "W", "W", "W", "W", "W", "W", "W", "W", "W", "W", "W", "W", "W", "W", "W", "W", "W", "W", "W", "W", "W", "W", "W", "W", "W", "W", "W", "W", "W", "W", "W", "W", "W", "W", "W", "W", "W", "W", "W", "W", "W", "W", "W", "W", "W", "W", "W", "W", "W", "W", "W", "W", "W", "W", "W", "W", "W", "W", "W", "W", "W", "W", "W", "W", "W"], "cell": [[8.96272, 0.0, 0.0], [4.48136, 7.761943, 0.0], [-2.24068, 1.293657, 22.683283]], "positions": [[3.374896, 1.954483, 17.48907], [5.620068, 3.246253, 18.728622], [7.855574, 4.541275, 19.478483], [3.374589, 1.958913, 20.388595], [5.613376, 3.250118, 21.333709], [7.855691, 4.544086, 22.2518], [1.133929, 0.661698, 0.475875], [3.355977, 1.945292, 1.374138], [5.615214, 3.249056, 2.27405], [1.134839, 0.661174, 3.796864], [3.453299, 2.00068, 3.976092], [5.615407, 3.248945, 5.179561], [5.614276, 3.249598, 16.237478], [3.374331, 4.54283, 15.479329], [3.374574, 1.955003, 14.577357], [5.615202, 3.249064, 13.624821], [3.374909, 4.542497, 12.72858], [3.375014, 1.955242, 11.827742], [5.615351, 3.248977, 10.8743], [1.133975, 0.661671, 9.981036], [3.373636, 1.954813, 9.077667], [5.615285, 3.249016, 8.109482], [1.133496, 0.661947, 7.229706], [3.354488, 1.944516, 6.46223], [5.616187, 5.836514, 17.48907], [7.855821, 7.13007, 18.733472], [10.097659, 8.42468, 19.478483], [5.612199, 5.834566, 20.388595], [7.855569, 7.130214, 21.339413], [10.095283, 8.423173, 22.2518], [3.373157, 4.543508, 0.451649], [5.614689, 5.857495, 1.374138], [7.865687, 7.124374, 2.33725], [3.377562, 4.540964, 3.220209], [5.615382, 5.745518, 3.976092], [7.904401, 7.102022, 5.217198], [7.855499, 7.130256, 16.240862], [5.614685, 8.42399, 15.480594], [5.615576, 5.836534, 14.577357], [7.856039, 7.129943, 13.62685], [5.615412, 8.423571, 12.72968], [5.61559, 5.836033, 11.827742], [7.856723, 7.129549, 10.877755], [3.377774, 4.540842, 9.974784], [5.615271, 5.837441, 9.077667], [7.858193, 7.1287, 8.135655], [3.378538, 4.540401, 7.224983], [5.614616, 5.859172, 6.46223], [-1.106459, 1.955186, 17.493444], [1.128812, 3.246244, 18.728914], [3.374211, 4.542899, 19.463472], [-1.106847, 1.955412, 20.412479], [1.13493, 3.250083, 21.333808], [3.374586, 4.542682, 22.246177], [5.615226, 0.660227, 0.45143], [7.874167, 1.944849, 1.374245], [10.096503, 3.260429, 2.339123], [5.614838, 0.665712, 3.219393], [7.777915, 2.00042, 3.975313], [10.096714, 3.304518, 5.217647], [1.133945, 3.249705, 16.23783], [7.855388, 4.542667, 15.480184], [7.855935, 1.955374, 14.577007], [1.13381, 3.249273, 13.625922], [7.855857, 4.542462, 12.728819], [7.855979, 1.955351, 11.827805], [1.134074, 3.249721, 10.877457], [5.615374, 0.665201, 9.974991], [7.856875, 1.954831, 9.077565], [1.133669, 3.251835, 8.135611], [5.614559, 0.667678, 7.225079], [7.875363, 1.944158, 6.461837], [1.133532, 5.836556, 17.489069], [3.374447, 7.1358, 18.728914], [5.613584, 8.424625, 19.478658], [1.136785, 5.834678, 20.388732], [3.374183, 7.128582, 21.333808], [5.616293, 8.423061, 22.25181], [7.857212, 4.54346, 0.45143], [10.09677, 5.836257, 1.378162], [12.327369, 7.124402, 2.339123], [7.852268, 4.541053, 3.219393], [10.096023, 5.836689, 3.986475], [12.289292, 7.102175, 5.217647], [3.374017, 7.129624, 16.23783], [10.096361, 8.424146, 15.480184], [10.09629, 5.836535, 14.577787], [3.374325, 7.129957, 13.625922], [10.096774, 8.423843, 12.728819], [10.096768, 5.836258, 11.827938], [3.374068, 7.129505, 10.877457], [7.852978, 4.540845, 9.974991], [10.096511, 5.836406, 9.080297], [3.372035, 7.128798, 8.135611], [7.850424, 4.540311, 7.225079], [10.095655, 5.836901, 6.472424]]}, "relaxed_by_dft_angstrom": {"symbols": ["W", "W", "W", "W", "W", "W", "W", "W", "W", "Na", "W", "W", "W", "W", "W", "W", "W", "W", "W", "W", "W", "W", "W", "W", "W", "W", "W", "W", "W", "W", "W", "W", "W", "W", "W", "W", "W", "W", "W", "W", "W", "W", "W", "W", "W", "W", "W", "W", "W", "W", "W", "W", "W", "W", "W", "W", "W", "W", "W", "W", "W", "W", "W", "W", "W", "W", "W", "W", "W", "W", "W", "W", "W", "W", "W", "W", "W", "W", "W", "W", "W", "W", "W", "W", "W", "W", "W", "W", "W", "W", "W", "W", "W", "W", "W", "W"], "cell": [[8.96272, 0.0, 0.0], [4.48136, 7.761943, 0.0], [-2.24068, 1.293657, 22.683283]], "positions": [[3.374423, 1.953153, 17.489537], [5.624358, 3.243777, 18.725352], [7.85599, 4.544428, 19.484558], [3.374468, 1.958828, 20.380452], [5.613162, 3.250241, 21.337178], [7.855812, 4.542951, 22.243152], [1.133805, 0.66177, 0.469214], [3.350137, 1.941277, 1.37538], [5.615178, 3.249077, 2.262695], [1.133843, 0.661748, 3.718074], [3.460966, 2.005285, 3.981825], [5.615187, 3.249072, 5.171218], [5.611767, 3.251046, 16.238114], [3.374958, 4.542468, 15.479965], [3.374495, 1.954897, 14.579485], [5.614904, 3.249235, 13.624001], [3.374008, 4.543017, 12.732645], [3.374398, 1.954933, 11.828839], [5.615005, 3.249177, 10.882701], [1.13374, 0.661807, 9.979643], [3.374499, 1.955548, 9.08189], [5.614955, 3.249205, 8.106301], [1.133458, 0.66197, 7.230972], [3.351434, 1.941906, 6.467939], [5.617103, 5.837589, 17.489537], [7.855981, 7.129977, 18.726975], [10.095137, 8.422744, 19.484558], [5.612212, 5.834713, 20.380452], [7.855795, 7.130084, 21.338555], [10.096326, 8.423637, 22.243152], [3.374515, 4.542724, 0.453243], [5.615246, 5.864559, 1.37538], [7.868623, 7.122678, 2.343559], [3.372144, 4.544093, 3.195498], [5.615227, 5.736575, 3.981825], [7.898977, 7.105154, 5.216179], [7.855711, 7.130133, 16.237573], [5.613444, 8.424706, 15.483841], [5.615629, 5.836655, 14.579485], [7.855857, 7.130049, 13.628359], [5.614538, 8.424075, 12.733521], [5.615549, 5.836721, 11.828839], [7.856161, 7.129873, 10.884171], [3.379502, 4.539845, 9.976956], [5.615067, 5.836326, 9.08189], [7.859575, 7.127902, 8.141711], [3.37802, 4.5407, 7.23662], [5.615349, 5.863122, 6.467939], [-1.107124, 1.95557, 17.506433], [1.124503, 3.243815, 18.725561], [3.374384, 4.5428, 19.458139], [-1.106649, 1.955296, 20.403484], [1.135822, 3.250195, 21.337361], [3.374554, 4.542701, 22.236796], [5.615262, 0.66175, 0.453277], [7.880311, 1.941301, 1.375098], [10.096415, 3.263692, 2.343397], [5.615138, 0.659019, 3.1955], [7.769378, 2.005349, 3.981476], [10.096537, 3.298913, 5.215682], [1.137337, 3.251163, 16.238563], [7.855413, 4.540739, 15.482424], [7.855766, 1.955473, 14.583922], [1.133875, 3.249386, 13.626327], [7.856133, 4.542304, 12.733418], [7.855795, 1.955456, 11.829152], [1.133775, 3.249644, 10.884697], [5.615151, 0.667675, 9.976604], [7.855796, 1.955455, 9.082361], [1.133944, 3.253532, 8.141539], [5.615358, 0.665912, 7.237599], [7.878876, 1.94213, 6.467286], [1.131547, 5.837702, 17.489607], [3.374397, 7.140746, 18.725561], [5.616631, 8.422866, 19.484736], [1.136912, 5.834605, 20.380489], [3.374532, 7.127754, 21.337361], [5.615427, 8.423562, 22.243419], [7.855911, 4.542667, 0.453277], [10.096606, 5.836352, 1.364127], [12.324499, 7.122847, 2.343397], [7.858214, 4.54414, 3.1955], [10.096765, 5.83626, 4.001812], [12.294058, 7.105131, 5.215682], [3.374451, 7.125958, 16.238563], [10.098043, 8.425088, 15.482424], [10.09584, 5.836794, 14.580505], [3.374259, 7.129844, 13.626327], [10.097048, 8.423682, 12.733418], [10.096107, 5.83664, 11.827877], [3.373985, 7.129802, 10.884697], [7.850724, 4.539801, 9.976604], [10.096604, 5.836353, 9.095054], [3.370703, 7.127711, 8.141539], [7.852354, 4.540503, 7.237599], [10.096291, 5.836534, 6.486612]]}}, {"cell": "clean Σ5(310) tilt boundary", "k_mesh": [4, 3, 2], "energy_eV": -1122879.6833611936, "stress_GPa": [[5.3505, -0.0, -0.0], [-0.0, 3.3657, -0.0], [-0.0, -0.0, 0.2856]], "total_site_moment_bohr_magnetons": 0.0, "start_made_by": "relaxation in the learned potential PET-OMat", "start_angstrom": {"symbols": ["W", "W", "W", "W", "W", "W", "W", "W", "W", "W", "W", "W", "W", "W", "W", "W", "W", "W", "W", "W", "W", "W", "W", "W", "W", "W", "W", "W", "W", "W", "W", "W", "W", "W", "W", "W", "W", "W", "W", "W", "W", "W", "W", "W", "W", "W", "W", "W", "W", "W", "W", "W", "W", "W", "W", "W", "W", "W", "W", "W", "W", "W", "W", "W", "W", "W", "W", "W", "W", "W", "W", "W", "W", "W", "W", "W", "W", "W", "W", "W", "W", "W", "W", "W", "W", "W", "W", "W", "W", "W", "W", "W", "W", "W", "W", "W", "W", "W", "W", "W", "W", "W", "W", "W", "W", "W", "W", "W"], "cell": [[9.5064, 0.0, 0.0], [0.0, 10.020625, -0.0], [0.0, 0.0, 18.675206]], "positions": [[2.373036, 4.049415, 14.532093], [3.667235, 2.016267, 15.774028], [3.725442, 5.015273, 16.673245], [2.123932, 3.023642, 17.701114], [0.545757, 0.999343, 0.038928], [3.714557, 4.023416, 1.012449], [2.123932, 1.999118, 2.02547], [2.141042, 5.017799, 3.053339], [3.667235, 3.006492, 3.952556], [1.078836, 2.016267, 13.290159], [2.605029, 0.00496, 12.390942], [2.622139, 3.023642, 11.363073], [1.031514, 0.999343, 10.350052], [8.953514, 9.033728, 9.376531], [2.622139, 1.999118, 8.363511], [1.020629, 0.007487, 7.335642], [1.078836, 3.006492, 6.436425], [2.373036, 0.973344, 5.19449], [3.957436, 9.059728, 14.532093], [5.251635, 7.02658, 15.774028], [5.309842, 0.00496, 16.673245], [3.708332, 8.033954, 17.701114], [2.130157, 6.009656, 0.038928], [5.298957, 9.033728, 1.012449], [3.708332, 7.00943, 2.02547], [3.725442, 0.007487, 3.053339], [5.251635, 8.016805, 3.952556], [2.663236, 7.02658, 13.290159], [4.189429, 5.015273, 12.390942], [4.206539, 8.033954, 11.363073], [2.615914, 6.009656, 10.350052], [1.031514, 4.023416, 9.376531], [4.206539, 7.00943, 8.363511], [2.605029, 5.017799, 7.335642], [2.663236, 8.016805, 6.436425], [3.957436, 5.983657, 5.19449], [5.541836, 4.049415, 14.532093], [6.836035, 2.016267, 15.774028], [6.894242, 5.015273, 16.673245], [5.292732, 3.023642, 17.701114], [3.714557, 0.999343, 0.038928], [6.883357, 4.023416, 1.012449], [5.292732, 1.999118, 2.02547], [5.309842, 5.017799, 3.053339], [6.836035, 3.006492, 3.952556], [4.247636, 2.016267, 13.290159], [5.773829, 0.00496, 12.390942], [5.790939, 3.023642, 11.363073], [4.200314, 0.999343, 10.350052], [2.615914, 9.033728, 9.376531], [5.790939, 1.999118, 8.363511], [4.189429, 0.007487, 7.335642], [4.247636, 3.006492, 6.436425], [5.541836, 0.973344, 5.19449], [7.126236, 9.059728, 14.532093], [8.420435, 7.02658, 15.774028], [8.478642, 0.00496, 16.673245], [6.877132, 8.033954, 17.701114], [5.298957, 6.009656, 0.038928], [8.467757, 9.033728, 1.012449], [6.877132, 7.00943, 2.02547], [6.894242, 0.007487, 3.053339], [8.420435, 8.016805, 3.952556], [5.832036, 7.02658, 13.290159], [7.358229, 5.015273, 12.390942], [7.375339, 8.033954, 11.363073], [5.784714, 6.009656, 10.350052], [4.200314, 4.023416, 9.376531], [7.375339, 7.00943, 8.363511], [5.773829, 5.017799, 7.335642], [5.832036, 8.016805, 6.436425], [7.126236, 5.983657, 5.19449], [8.710636, 4.049415, 14.532093], [0.498435, 2.016267, 15.774028], [0.556642, 5.015273, 16.673245], [8.461532, 3.023642, 17.701114], [6.883357, 0.999343, 0.038928], [0.545757, 4.023416, 1.012449], [8.461532, 1.999118, 2.02547], [8.478642, 5.017799, 3.053339], [0.498435, 3.006492, 3.952556], [7.416436, 2.016267, 13.290159], [8.942629, 0.00496, 12.390942], [8.959739, 3.023642, 11.363073], [7.369114, 0.999343, 10.350052], [5.784714, 9.033728, 9.376531], [8.959739, 1.999118, 8.363511], [7.358229, 0.007487, 7.335642], [7.416436, 3.006492, 6.436425], [8.710636, 0.973344, 5.19449], [0.788636, 9.059728, 14.532093], [2.082835, 7.02658, 15.774028], [2.141042, 0.00496, 16.673245], [0.539532, 8.033954, 17.701114], [8.467757, 6.009656, 0.038928], [2.130157, 9.033728, 1.012449], [0.539532, 7.00943, 2.02547], [0.556642, 0.007487, 3.053339], [2.082835, 8.016805, 3.952556], [9.000836, 7.02658, 13.290159], [1.020629, 5.015273, 12.390942], [1.037739, 8.033954, 11.363073], [8.953514, 6.009656, 10.350052], [7.369114, 4.023416, 9.376531], [1.037739, 7.00943, 8.363511], [8.942629, 5.017799, 7.335642], [9.000836, 8.016805, 6.436425], [0.788636, 5.983657, 5.19449]]}, "relaxed_by_dft_angstrom": {"symbols": ["W", "W", "W", "W", "W", "W", "W", "W", "W", "W", "W", "W", "W", "W", "W", "W", "W", "W", "W", "W", "W", "W", "W", "W", "W", "W", "W", "W", "W", "W", "W", "W", "W", "W", "W", "W", "W", "W", "W", "W", "W", "W", "W", "W", "W", "W", "W", "W", "W", "W", "W", "W", "W", "W", "W", "W", "W", "W", "W", "W", "W", "W", "W", "W", "W", "W", "W", "W", "W", "W", "W", "W", "W", "W", "W", "W", "W", "W", "W", "W", "W", "W", "W", "W", "W", "W", "W", "W", "W", "W", "W", "W", "W", "W", "W", "W", "W", "W", "W", "W", "W", "W", "W", "W", "W", "W", "W", "W"], "cell": [[9.5064, 0.0, 0.0], [0.0, 10.020625, 0.0], [0.0, 0.0, 18.675206]], "positions": [[2.373036, 4.037517, 14.532093], [3.594431, 2.003115, 15.765223], [3.662428, 5.007804, 16.67887], [2.076861, 3.022158, 17.704202], [0.490946, 1.002311, 0.036377], [3.659746, 4.020448, 1.015001], [2.076861, 2.000601, 2.022382], [2.078028, 5.025268, 3.047714], [3.594431, 3.019645, 3.961361], [1.15164, 2.003115, 13.298964], [2.668043, -0.002508, 12.385317], [2.66921, 3.022158, 11.359985], [1.086325, 1.002311, 10.352604], [9.008325, 9.030761, 9.37398], [2.66921, 2.000601, 8.366599], [1.083643, 0.014955, 7.341267], [1.15164, 3.019645, 6.42762], [2.373036, 0.985242, 5.19449], [3.957436, 9.047829, 14.532093], [5.178831, 7.013427, 15.765223], [5.246828, -0.002508, 16.67887], [3.661261, 8.032471, 17.704202], [2.075346, 6.012623, 0.036377], [5.244146, 9.030761, 1.015001], [3.661261, 7.010914, 2.022382], [3.662428, 0.014955, 3.047714], [5.178831, 8.029957, 3.961361], [2.73604, 7.013427, 13.298964], [4.252443, 5.007804, 12.385317], [4.25361, 8.032471, 11.359985], [2.670725, 6.012623, 10.352604], [1.086325, 4.020448, 9.37398], [4.25361, 7.010914, 8.366599], [2.668043, 5.025268, 7.341267], [2.73604, 8.029957, 6.42762], [3.957436, 5.995555, 5.19449], [5.541836, 4.037517, 14.532093], [6.763231, 2.003115, 15.765223], [6.831228, 5.007804, 16.67887], [5.245661, 3.022158, 17.704202], [3.659746, 1.002311, 0.036377], [6.828546, 4.020448, 1.015001], [5.245661, 2.000601, 2.022382], [5.246828, 5.025268, 3.047714], [6.763231, 3.019645, 3.961361], [4.32044, 2.003115, 13.298964], [5.836843, -0.002508, 12.385317], [5.83801, 3.022158, 11.359985], [4.255125, 1.002311, 10.352604], [2.670725, 9.030761, 9.37398], [5.83801, 2.000601, 8.366599], [4.252443, 0.014955, 7.341267], [4.32044, 3.019645, 6.42762], [5.541836, 0.985242, 5.19449], [7.126236, 9.047829, 14.532093], [8.347631, 7.013427, 15.765223], [8.415628, -0.002508, 16.67887], [6.830061, 8.032471, 17.704202], [5.244146, 6.012623, 0.036377], [8.412946, 9.030761, 1.015001], [6.830061, 7.010914, 2.022382], [6.831228, 0.014955, 3.047714], [8.347631, 8.029957, 3.961361], [5.90484, 7.013427, 13.298964], [7.421243, 5.007804, 12.385317], [7.42241, 8.032471, 11.359985], [5.839525, 6.012623, 10.352604], [4.255125, 4.020448, 9.37398], [7.42241, 7.010914, 8.366599], [5.836843, 5.025268, 7.341267], [5.90484, 8.029957, 6.42762], [7.126236, 5.995555, 5.19449], [8.710636, 4.037517, 14.532093], [0.425631, 2.003115, 15.765223], [0.493628, 5.007804, 16.67887], [8.414461, 3.022158, 17.704202], [6.828546, 1.002311, 0.036377], [0.490946, 4.020448, 1.015001], [8.414461, 2.000601, 2.022382], [8.415628, 5.025268, 3.047714], [0.425631, 3.019645, 3.961361], [7.48924, 2.003115, 13.298964], [9.005643, -0.002508, 12.385317], [9.00681, 3.022158, 11.359985], [7.423925, 1.002311, 10.352604], [5.839525, 9.030761, 9.37398], [9.00681, 2.000601, 8.366599], [7.421243, 0.014955, 7.341267], [7.48924, 3.019645, 6.42762], [8.710636, 0.985242, 5.19449], [0.788636, 9.047829, 14.532093], [2.010031, 7.013427, 15.765223], [2.078028, -0.002508, 16.67887], [0.492461, 8.032471, 17.704202], [8.412946, 6.012623, 0.036377], [2.075346, 9.030761, 1.015001], [0.492461, 7.010914, 2.022382], [0.493628, 0.014955, 3.047714], [2.010031, 8.029957, 3.961361], [9.07364, 7.013427, 13.298964], [1.083643, 5.007804, 12.385317], [1.08481, 8.032471, 11.359985], [9.008325, 6.012623, 10.352604], [7.423925, 4.020448, 9.37398], [1.08481, 7.010914, 8.366599], [9.005643, 5.025268, 7.341267], [9.07364, 8.029957, 6.42762], [0.788636, 5.995555, 5.19449]]}}, {"cell": "Σ5(310) tilt boundary with one Na", "site": "in place of one W, 0.1 Å from site 2, 14 neighbours at 2.70–3.39 Å and the next at 4.13", "energy_from_the_grain_eV": -0.562, "k_mesh": [4, 3, 2], "energy_eV": -1113967.8016514708, "stress_GPa": [[4.8707, 0.0, -0.0551], [0.0, 2.9941, 0.0], [-0.0551, 0.0, -0.1279]], "total_site_moment_bohr_magnetons": 0.0, "start_made_by": "relaxation in the learned potential PET-OMat", "start_angstrom": {"symbols": ["W", "W", "W", "W", "W", "W", "W", "W", "W", "W", "W", "W", "W", "W", "W", "W", "W", "W", "W", "W", "W", "W", "W", "W", "W", "W", "W", "W", "W", "W", "W", "W", "W", "W", "W", "W", "W", "W", "W", "W", "W", "W", "W", "W", "W", "W", "W", "W", "W", "W", "W", "W", "W", "W", "W", "W", "W", "W", "W", "W", "W", "W", "W", "W", "W", "W", "W", "W", "W", "W", "W", "Na", "W", "W", "W", "W", "W", "W", "W", "W", "W", "W", "W", "W", "W", "W", "W", "W", "W", "W", "W", "W", "W", "W", "W", "W", "W", "W", "W", "W", "W", "W", "W", "W", "W", "W", "W", "W"], "cell": [[9.5064, 0.0, 0.0], [0.0, 10.020625, 0.0], [0.0, 0.0, 18.675206]], "positions": [[2.374177, 4.041548, 14.537868], [3.595826, 2.006339, 15.769897], [3.66417, 5.009403, 16.681845], [2.080084, 3.024104, 17.704355], [0.49657, 1.007059, 0.042318], [3.660652, 4.021923, 1.021378], [2.079694, 2.010141, 2.028417], [2.074641, 5.033525, 3.055242], [3.592397, 3.025504, 3.96882], [1.152528, 2.006339, 13.305841], [2.666969, 0.000215, 12.39208], [2.668269, 3.024104, 11.371381], [1.086096, 1.006302, 10.361108], [9.006636, 9.034563, 9.388979], [2.668659, 2.010141, 8.372114], [1.077584, 0.019853, 7.34734], [1.155957, 3.025504, 6.431712], [2.374177, 0.990814, 5.200265], [3.9576, 9.0523, 14.537172], [5.178549, 7.016888, 15.767911], [5.249184, 0.00086, 16.681087], [3.663424, 8.036556, 17.705116], [2.077212, 6.015186, 0.04213], [5.248118, 9.034563, 1.011552], [3.667939, 7.015427, 2.019938], [3.67077, 0.019853, 3.053191], [5.173734, 8.042974, 3.968079], [2.736026, 7.016415, 13.305745], [4.250261, 5.008988, 12.393742], [4.252744, 8.036662, 11.370086], [2.671141, 6.015186, 10.358402], [1.087701, 4.021923, 9.379153], [4.247627, 7.016565, 8.383529], [2.673713, 5.033525, 7.345289], [2.718357, 8.036939, 6.439203], [3.957801, 6.047526, 5.20497], [5.541685, 4.037948, 14.537063], [6.765798, 2.005115, 15.769763], [6.834214, 5.010715, 16.676628], [5.24805, 3.024487, 17.708753], [3.662257, 1.006302, 0.039424], [6.829128, 4.020326, 1.007198], [5.251171, 1.993329, 2.024925], [5.215227, 5.019275, 3.013587], [6.753238, 3.003526, 3.953494], [4.319132, 2.005505, 13.304262], [5.834884, 0.000995, 12.393821], [5.837833, 3.024309, 11.366715], [4.251784, 1.007059, 10.358214], [2.667937, 9.033495, 9.380072], [5.837889, 1.990161, 8.374997], [4.246836, 0.020396, 7.34214], [4.339011, 3.037028, 6.430299], [5.539616, 0.987277, 5.19649], [7.127377, 9.052946, 14.537868], [8.349627, 7.01733, 15.766705], [8.41987, 0.000995, 16.681916], [6.833086, 8.034679, 17.706288], [5.246119, 6.016888, 0.026836], [8.418229, 9.031929, 1.012221], [6.834676, 7.013128, 2.020552], [6.840616, 0.008119, 3.052571], [8.402189, 8.054932, 3.933607], [5.905127, 7.01733, 13.309033], [7.42054, 5.010715, 12.399109], [7.421667, 8.034679, 11.369449], [5.839413, 6.018107, 10.377921], [4.258607, 4.02388, 9.377627], [7.420077, 7.013128, 8.379979], [5.833128, 5.015276, 7.424192], [5.852565, 8.054932, 6.466925], [7.127377, 5.863011, 5.200265], [8.713069, 4.037948, 14.538674], [0.429223, 2.005505, 15.771476], [0.498093, 5.008988, 16.681995], [8.41692, 3.024309, 17.709021], [6.833142, 1.001701, 0.037266], [0.489746, 4.02388, 1.022904], [8.416864, 1.990161, 2.025534], [8.421626, 5.015276, 2.976338], [0.409343, 3.037028, 3.970232], [7.488956, 2.005115, 13.305975], [9.005571, 0.00086, 12.394649], [9.006703, 3.024487, 11.366983], [7.421611, 1.001701, 10.363265], [5.836524, 9.031929, 9.388311], [9.003582, 1.993329, 8.375606], [7.414138, 0.008119, 7.347959], [7.501517, 3.003526, 6.447038], [8.715138, 0.987277, 5.20404], [0.790754, 9.0523, 14.538565], [2.012328, 7.016415, 15.769992], [2.081385, 0.000215, 16.683656], [0.495609, 8.036662, 17.705651], [8.41534, 6.018107, 0.022611], [2.080416, 9.033495, 1.02046], [0.500726, 7.016565, 2.017002], [0.501518, 0.020396, 3.058391], [2.029997, 8.036939, 3.961329], [9.076205, 7.016888, 13.307827], [1.084184, 5.009403, 12.393891], [1.084929, 8.036556, 11.370621], [9.008634, 6.016888, 10.373696], [7.425625, 4.020326, 9.393333], [1.080414, 7.015427, 8.380593], [9.039527, 5.019275, 7.386944], [9.08102, 8.042974, 6.432452], [0.790553, 6.047526, 5.19556]]}, "relaxed_by_dft_angstrom": {"symbols": ["W", "W", "W", "W", "W", "W", "W", "W", "W", "W", "W", "W", "W", "W", "W", "W", "W", "W", "W", "W", "W", "W", "W", "W", "W", "W", "W", "W", "W", "W", "W", "W", "W", "W", "W", "W", "W", "W", "W", "W", "W", "W", "W", "W", "W", "W", "W", "W", "W", "W", "W", "W", "W", "W", "W", "W", "W", "W", "W", "W", "W", "W", "W", "W", "W", "W", "W", "W", "W", "W", "W", "Na", "W", "W", "W", "W", "W", "W", "W", "W", "W", "W", "W", "W", "W", "W", "W", "W", "W", "W", "W", "W", "W", "W", "W", "W", "W", "W", "W", "W", "W", "W", "W", "W", "W", "W", "W", "W"], "cell": [[9.5064, 0.0, 0.0], [0.0, 10.020625, 0.0], [0.0, 0.0, 18.675206]], "positions": [[2.374177, 4.048827, 14.537869], [3.583018, 2.005167, 15.767105], [3.658259, 5.006147, 16.687264], [2.068687, 3.021685, 17.705473], [0.485762, 1.00638, 0.042736], [3.651167, 4.021101, 1.024881], [2.065802, 2.008143, 2.033598], [2.070129, 5.038885, 3.063443], [3.58323, 3.024242, 3.969971], [1.165336, 2.005167, 13.308632], [2.677381, -0.002059, 12.390972], [2.679667, 3.021685, 11.370264], [1.09692, 1.005907, 10.359806], [9.018042, 9.03375, 9.389004], [2.682552, 2.008143, 8.366933], [1.090078, 0.018926, 7.349257], [1.165123, 3.024242, 6.43056], [2.374177, 0.990487, 5.200266], [3.956304, 9.045459, 14.537501], [5.170067, 7.0134, 15.76797], [5.239009, -0.000558, 16.681482], [3.653139, 8.034871, 17.705809], [2.066273, 6.014892, 0.042719], [5.236712, 9.03375, 1.011528], [3.653326, 7.015467, 2.022134], [3.658276, 0.018926, 3.051275], [5.158677, 8.045785, 3.975798], [2.741728, 7.012687, 13.304471], [4.256362, 5.007367, 12.390399], [4.263355, 8.036093, 11.371036], [2.68208, 6.014892, 10.357812], [1.097187, 4.021101, 9.37565], [4.263241, 7.014562, 8.377845], [2.678225, 5.038885, 7.337088], [2.740788, 8.043421, 6.436196], [3.94839, 6.038521, 5.211503], [5.541526, 4.039731, 14.534789], [6.753309, 2.004577, 15.767991], [6.827797, 5.008717, 16.67768], [5.237505, 3.021981, 17.7088], [3.651433, 1.005907, 0.040725], [6.822106, 4.018446, 1.007522], [5.239242, 1.992943, 2.026721], [5.219819, 5.027643, 3.022428], [6.746118, 3.008129, 3.954794], [4.330185, 2.003782, 13.305333], [5.843859, -0.00055, 12.393311], [5.848541, 3.024091, 11.369513], [4.262592, 1.00638, 10.357795], [2.679937, 9.030489, 9.379809], [5.84805, 1.993392, 8.375867], [4.263208, 0.02111, 7.345253], [4.35464, 3.047319, 6.423331], [5.535204, 0.986859, 5.19577], [7.127377, 9.047627, 14.537869], [8.33933, 7.017403, 15.765856], [8.410894, -0.00055, 16.682426], [6.822122, 8.034287, 17.706417], [5.237125, 6.016828, 0.031598], [8.406834, 9.031314, 1.012618], [6.819725, 7.014268, 2.029827], [6.827956, 0.015736, 3.056114], [8.371289, 8.061156, 3.942103], [5.915424, 7.017403, 13.309881], [7.426957, 5.008717, 12.398057], [7.432632, 8.034287, 11.36932], [5.853642, 6.020084, 10.375896], [4.266274, 4.023788, 9.375562], [7.435028, 7.014268, 8.370704], [5.847038, 5.019182, 7.425103], [5.883464, 8.061156, 6.458428], [7.127377, 5.857303, 5.200266], [8.713228, 4.039731, 14.540948], [0.418169, 2.003782, 15.770404], [0.491992, 5.007367, 16.685339], [8.406212, 3.024091, 17.706224], [6.821139, 1.001163, 0.03819], [0.48208, 4.023788, 1.024969], [8.406704, 1.993392, 2.024664], [8.407716, 5.019182, 2.975428], [0.393714, 3.047319, 3.9772], [7.501445, 2.004577, 13.307746], [9.015745, -0.000558, 12.394255], [9.017249, 3.021981, 11.366937], [7.433615, 1.001163, 10.362341], [5.847919, 9.031314, 9.387913], [9.015512, 1.992943, 8.37381], [7.426798, 0.015736, 7.344417], [7.508636, 3.008129, 6.445737], [8.719549, 0.986859, 5.204761], [0.79205, 9.045459, 14.538236], [2.006626, 7.012687, 15.771266], [2.070973, -0.002059, 16.684765], [0.484999, 8.036093, 17.704701], [8.401112, 6.020084, 0.024635], [2.068417, 9.030489, 1.020722], [0.485112, 7.014562, 2.022686], [0.485146, 0.02111, 3.055278], [2.007565, 8.043421, 3.964335], [9.084686, 7.0134, 13.307767], [1.090094, 5.006147, 12.388473], [1.095215, 8.034871, 11.369928], [9.017629, 6.016828, 10.368934], [7.432647, 4.018446, 9.393009], [1.095028, 7.015467, 8.378397], [9.034935, 5.027643, 7.378103], [9.096076, 8.045785, 6.424733], [0.799964, 6.038521, 5.189029]]}}, {"cell": "Σ5(310) tilt boundary with one Na", "site": "in place of one W, 0.1 Å from site 1, with like sites only 2.57 Å apart, 13 neighbours at 2.56–3.39 Å and the next at 3.89", "energy_from_the_grain_eV": -0.534, "k_mesh": [4, 3, 2], "energy_eV": -1113967.7752273376, "stress_GPa": [[5.1795, 0.0858, -0.1272], [0.0858, 3.1401, 0.3272], [-0.1272, 0.3272, 0.0588]], "total_site_moment_bohr_magnetons": 0.0, "start_made_by": "relaxation in the learned potential PET-OMat", "start_angstrom": {"symbols": ["W", "W", "W", "W", "W", "W", "W", "W", "W", "W", "W", "W", "W", "W", "W", "W", "W", "W", "W", "W", "W", "W", "W", "W", "W", "W", "W", "W", "W", "W", "W", "W", "W", "W", "W", "W", "W", "W", "W", "W", "W", "W", "W", "W", "W", "W", "W", "W", "W", "W", "W", "W", "W", "W", "W", "W", "W", "W", "W", "W", "W", "W", "W", "W", "W", "W", "W", "W", "W", "W", "W", "W", "W", "W", "W", "W", "W", "W", "W", "W", "W", "W", "W", "W", "W", "W", "W", "W", "W", "W", "W", "Na", "W", "W", "W", "W", "W", "W", "W", "W", "W", "W", "W", "W", "W", "W", "W", "W"], "cell": [[9.5064, 0.0, 0.0], [0.0, 10.020625, 0.0], [0.0, 0.0, 18.675206]], "positions": [[2.377256, 3.953641, 14.562881], [3.612451, 1.974327, 15.779581], [3.69649, 4.956013, 16.696606], [2.08605, 3.003986, 17.717043], [0.498427, 0.999684, 0.04398], [3.667112, 4.006091, 1.030576], [2.081528, 1.991852, 2.033286], [2.081747, 5.021136, 3.048145], [3.599195, 3.015365, 3.969077], [1.125717, 2.011585, 13.288729], [2.660032, 0.034847, 12.372649], [2.665354, 3.045835, 11.362754], [1.082347, 1.018532, 10.348849], [9.003994, 9.042137, 9.372179], [2.667948, 2.012805, 8.370098], [1.079591, 0.022837, 7.342458], [1.151019, 3.027846, 6.435085], [2.376163, 0.988561, 5.202163], [3.972612, 9.099055, 14.50657], [5.1987, 7.00844, 15.797131], [5.257638, -0.016046, 16.694253], [3.679694, 8.019064, 17.729319], [2.081875, 6.009172, 0.016992], [5.246121, 9.015898, 1.018032], [3.664074, 6.99729, 2.037261], [3.663641, 0.007745, 3.053325], [5.181767, 8.02659, 3.964842], [2.729117, 7.068389, 13.223199], [4.240652, 5.033037, 12.406249], [4.239445, 8.044503, 11.370182], [2.666325, 6.02505, 10.355146], [1.083348, 4.034658, 9.384277], [4.252339, 7.021983, 8.375782], [2.666077, 5.033448, 7.349179], [2.736413, 8.035526, 6.432994], [3.960301, 5.997495, 5.204955], [5.547439, 4.04588, 14.54147], [6.771037, 1.99575, 15.773575], [6.83738, 4.999502, 16.688988], [5.256672, 3.01363, 17.713464], [3.662112, 0.995651, 0.045928], [6.835603, 4.01191, 1.02207], [5.251408, 1.989437, 2.02999], [5.250004, 5.019109, 3.060271], [6.768307, 3.017203, 3.965666], [4.312479, 2.014018, 13.303827], [5.834023, 0.01376, 12.38669], [5.832284, 3.042212, 11.370284], [4.253249, 1.014794, 10.355191], [2.668553, 9.044734, 9.370488], [5.835615, 2.013643, 8.371876], [4.250154, 0.023838, 7.34421], [4.320248, 3.029534, 6.435119], [5.545092, 0.990322, 5.200858], [7.129955, 9.058482, 14.535704], [8.341294, 7.011875, 15.784586], [8.42769, -0.011049, 16.687903], [6.840437, 8.020417, 17.714319], [5.248257, 5.999111, 0.048993], [8.420465, 9.0194, 1.020532], [6.834533, 7.002162, 2.026341], [6.832949, 0.009866, 3.062017], [8.350198, 8.026305, 3.964744], [5.89646, 7.03046, 13.316217], [7.418629, 5.029373, 12.406718], [7.413291, 8.045307, 11.363556], [5.835525, 6.026144, 10.366706], [4.251825, 4.034217, 9.385006], [7.41978, 7.019994, 8.372358], [5.835225, 5.034704, 7.352135], [5.904223, 8.035527, 6.43192], [7.127671, 5.996678, 5.202265], [8.720373, 4.044987, 14.545054], [0.43711, 1.977369, 15.766583], [0.483249, 4.962388, 16.716742], [8.426376, 3.018863, 17.710426], [6.834074, 0.984296, 0.045135], [0.496991, 4.007301, 1.033266], [8.418649, 1.990665, 2.029063], [8.420239, 5.018879, 3.060014], [0.429672, 3.014139, 3.96946], [7.480858, 2.020187, 13.302037], [8.994828, 0.014196, 12.368531], [8.999151, 3.043522, 11.36327], [7.41736, 1.018322, 10.351759], [5.839126, 9.043824, 9.373565], [9.003366, 2.012782, 8.369208], [7.417459, 0.022378, 7.346505], [7.488131, 3.027766, 6.433185], [8.712537, 0.987568, 5.200133], [0.786516, 9.206381, 14.481211], [1.98311, 6.951125, 15.679809], [2.090111, -0.036254, 16.691111], [0.487591, 8.028169, 17.72944], [8.421186, 6.000665, 0.050483], [2.080917, 9.016707, 1.025136], [0.497399, 6.99912, 2.037125], [0.496933, 0.008373, 3.053068], [2.012115, 8.02394, 3.9687], [9.074977, 7.05662, 13.311712], [1.084549, 5.027325, 12.41645], [1.081937, 8.047045, 11.355613], [9.005499, 6.026772, 10.364155], [7.420221, 4.034465, 9.384267], [1.082158, 7.019736, 8.371638], [9.002614, 5.033545, 7.351389], [9.073062, 8.033981, 6.43069], [0.790813, 5.993025, 5.204269]]}, "relaxed_by_dft_angstrom": {"symbols": ["W", "W", "W", "W", "W", "W", "W", "W", "W", "W", "W", "W", "W", "W", "W", "W", "W", "W", "W", "W", "W", "W", "W", "W", "W", "W", "W", "W", "W", "W", "W", "W", "W", "W", "W", "W", "W", "W", "W", "W", "W", "W", "W", "W", "W", "W", "W", "W", "W", "W", "W", "W", "W", "W", "W", "W", "W", "W", "W", "W", "W", "W", "W", "W", "W", "W", "W", "W", "W", "W", "W", "W", "W", "W", "W", "W", "W", "W", "W", "W", "W", "W", "W", "W", "W", "W", "W", "W", "W", "W", "W", "Na", "W", "W", "W", "W", "W", "W", "W", "W", "W", "W", "W", "W", "W", "W", "W", "W"], "cell": [[9.5064, 0.0, 0.0], [0.0, 10.020625, 0.0], [0.0, 0.0, 18.675206]], "positions": [[2.376102, 3.98087, 14.561651], [3.601984, 1.970971, 15.774047], [3.695681, 4.961594, 16.702234], [2.082536, 3.000743, 17.71199], [0.496397, 0.996571, 0.043855], [3.663723, 4.006568, 1.029479], [2.078929, 1.990697, 2.033133], [2.080469, 5.019814, 3.04663], [3.594602, 3.012513, 3.969732], [1.134467, 2.017917, 13.288199], [2.658788, 0.036682, 12.371184], [2.668487, 3.047908, 11.363512], [1.084089, 1.020233, 10.347186], [9.007004, 9.044129, 9.372149], [2.669304, 2.014531, 8.369826], [1.080595, 0.024769, 7.343507], [1.152101, 3.029034, 6.436225], [2.370853, 0.989654, 5.203088], [3.98479, 9.108757, 14.498416], [5.183877, 7.010431, 15.790899], [5.25369, -0.018282, 16.699316], [3.673829, 8.020088, 17.735669], [2.077685, 6.007115, 0.015657], [5.244076, 9.015869, 1.022862], [3.660697, 6.992823, 2.038918], [3.660871, 0.007105, 3.055175], [5.176524, 8.023892, 3.967566], [2.729563, 7.056272, 13.228733], [4.243126, 5.035218, 12.422269], [4.241767, 8.044855, 11.37828], [2.668517, 6.025202, 10.355178], [1.086085, 4.036427, 9.384533], [4.255154, 7.025114, 8.379215], [2.665386, 5.034846, 7.347983], [2.740869, 8.035737, 6.434218], [3.956684, 5.996773, 5.20171], [5.546517, 4.022622, 14.54243], [6.770392, 1.986733, 15.773278], [6.837404, 5.00335, 16.680252], [5.254999, 3.010429, 17.710489], [3.659905, 0.995775, 0.04583], [6.834516, 4.011731, 1.019423], [5.249278, 1.988968, 2.030735], [5.24912, 5.01549, 3.061125], [6.769109, 3.014418, 3.959946], [4.311441, 2.014766, 13.300814], [5.837996, 0.016439, 12.384567], [5.835819, 3.043763, 11.371454], [4.253598, 1.016053, 10.353643], [2.669512, 9.047154, 9.372824], [5.837109, 2.015771, 8.371058], [4.252013, 0.025722, 7.343972], [4.320368, 3.032504, 6.436393], [5.539595, 0.998813, 5.201165], [7.136783, 9.069367, 14.527724], [8.343327, 7.010923, 15.786921], [8.425702, -0.016493, 16.694985], [6.83702, 8.019088, 17.711017], [5.247959, 5.99819, 0.048981], [8.417307, 9.019449, 1.025923], [6.831816, 6.999604, 2.02669], [6.831846, 0.007159, 3.066489], [8.350553, 8.022743, 3.965579], [5.921606, 7.028175, 13.31919], [7.421861, 5.024267, 12.40351], [7.414034, 8.046075, 11.363321], [5.837756, 6.027138, 10.367682], [4.253666, 4.038428, 9.388191], [7.422049, 7.022806, 8.370857], [5.832588, 5.037596, 7.351613], [5.90933, 8.038097, 6.429092], [7.120885, 5.993329, 5.199983], [8.722171, 4.034596, 14.545782], [0.436534, 1.968132, 15.768264], [0.484217, 4.963507, 16.715553], [8.423915, 3.01528, 17.707915], [6.83289, 0.982846, 0.04755], [0.497052, 4.008726, 1.032672], [8.41672, 1.989807, 2.029255], [8.418121, 5.016498, 3.06026], [0.429195, 3.011544, 3.970058], [7.484025, 2.017456, 13.301631], [8.999448, 0.021756, 12.365911], [9.003928, 3.046894, 11.36447], [7.418726, 1.019177, 10.349516], [5.84182, 9.046334, 9.371464], [9.004617, 2.014919, 8.36881], [7.419348, 0.0261, 7.346994], [7.488435, 3.030381, 6.431561], [8.706339, 0.988181, 5.197247], [0.800785, 9.193969, 14.461977], [1.988214, 6.955422, 15.676348], [2.088438, -0.042116, 16.694194], [0.486687, 8.024272, 17.734811], [8.415405, 5.999269, 0.050444], [2.077998, 9.016487, 1.029146], [0.496894, 6.995412, 2.039783], [0.494454, 0.007607, 3.054129], [2.00965, 8.022628, 3.97459], [9.068833, 7.058862, 13.310644], [1.079787, 5.028816, 12.415653], [1.084698, 8.047783, 11.358475], [9.006068, 6.027545, 10.363954], [7.422969, 4.037231, 9.384185], [1.084367, 7.019663, 8.372326], [9.001957, 5.037262, 7.351288], [9.078303, 8.037561, 6.427348], [0.786791, 5.992762, 5.20244]]}}, {"cell": "Σ5(310) tilt boundary with one Na", "site": "in place of one W, 0.1 Å from site 3, 13 neighbours at 2.70–3.25 Å and the next at 3.95", "energy_from_the_grain_eV": -0.181, "k_mesh": [4, 3, 2], "energy_eV": -1113967.4222615028, "stress_GPa": [[4.8618, -0.021, -0.1375], [-0.021, 3.0152, -0.077], [-0.1375, -0.077, 0.1224]], "total_site_moment_bohr_magnetons": 0.0, "start_made_by": "relaxation in the learned potential PET-OMat", "start_angstrom": {"symbols": ["W", "W", "W", "W", "W", "W", "W", "W", "W", "W", "W", "W", "W", "W", "W", "W", "W", "W", "W", "W", "W", "W", "W", "W", "W", "W", "W", "W", "W", "W", "W", "W", "W", "W", "W", "W", "W", "W", "W", "W", "W", "W", "W", "W", "W", "W", "W", "W", "W", "W", "W", "W", "W", "W", "W", "W", "W", "W", "W", "W", "W", "Na", "W", "W", "W", "W", "W", "W", "W", "W", "W", "W", "W", "W", "W", "W", "W", "W", "W", "W", "W", "W", "W", "W", "W", "W", "W", "W", "W", "W", "W", "W", "W", "W", "W", "W", "W", "W", "W", "W", "W", "W", "W", "W", "W", "W", "W", "W"], "cell": [[9.5064, 0.0, 0.0], [0.0, 10.020625, 0.0], [0.0, 0.0, 18.675206]], "positions": [[2.373237, 4.042558, 14.536387], [3.590099, 2.004477, 15.765569], [3.660195, 5.00956, 16.680998], [2.073478, 3.017574, 17.708294], [0.485602, 0.999386, 0.037775], [3.656586, 4.011962, 1.015786], [2.075539, 1.995294, 2.023612], [2.073313, 5.017936, 3.044162], [3.588645, 3.01354, 3.964063], [1.155286, 2.007635, 13.302738], [2.672272, 0.003132, 12.391494], [2.674484, 3.029203, 11.366903], [1.091003, 1.009228, 10.360962], [9.013841, 9.039075, 9.375282], [2.674103, 2.009703, 8.379661], [1.095224, 0.023693, 7.355761], [1.169594, 3.034183, 6.428909], [2.381433, 0.973984, 5.202236], [3.958294, 9.049029, 14.538531], [5.178122, 7.017264, 15.770266], [5.24429, -0.000498, 16.678582], [3.660845, 8.034131, 17.713109], [2.07007, 6.013795, 0.032427], [5.226701, 9.019016, 1.012337], [3.650317, 6.999882, 2.015728], [3.660814, 0.008618, 3.045635], [5.077009, 7.963998, 3.978877], [2.738837, 7.017578, 13.302833], [4.256707, 5.014402, 12.390044], [4.259985, 8.038916, 11.364287], [2.677576, 6.021311, 10.359341], [1.092763, 4.029272, 9.381349], [4.263052, 7.021546, 8.367701], [2.669664, 5.036324, 7.362401], [2.748656, 8.034359, 6.425172], [3.954159, 5.971526, 5.207377], [5.542641, 4.041906, 14.534961], [6.761752, 2.001904, 15.770365], [6.829572, 5.007922, 16.678588], [5.24212, 3.022903, 17.69677], [3.656375, 0.999611, 0.03675], [6.823323, 4.02485, 1.015632], [5.227754, 2.018371, 2.010412], [5.242151, 5.01467, 3.049557], [6.755399, 3.014307, 3.954162], [4.32448, 2.00708, 13.303033], [5.841641, 0.003117, 12.389216], [5.844074, 3.029478, 11.366684], [4.262258, 1.008287, 10.360269], [2.675853, 9.035224, 9.382901], [5.847689, 2.009074, 8.379281], [4.257879, 0.028155, 7.354858], [4.330714, 3.019316, 6.432574], [5.484824, 1.019651, 5.281732], [7.126969, 9.051495, 14.536328], [8.345029, 7.016962, 15.770233], [8.412325, -0.000528, 16.676834], [6.825913, 8.033237, 17.708841], [5.242671, 6.002436, 0.035727], [8.420539, 9.017334, 1.0034], [6.818254, 7.023999, 2.039017], [6.837875, 0.031477, 3.165029], [8.383777, 7.97339, 3.976704], [5.907953, 7.018048, 13.303213], [7.424564, 5.015538, 12.389522], [7.427582, 8.039509, 11.363381], [5.846579, 6.021091, 10.356263], [4.262977, 4.028933, 9.381878], [7.430583, 7.021935, 8.364702], [5.844115, 5.035176, 7.347317], [5.923304, 8.043572, 6.409957], [7.132351, 5.996849, 5.194071], [8.711268, 4.042944, 14.535262], [0.422592, 2.005468, 15.765877], [0.492325, 5.009453, 16.682009], [8.410721, 3.023009, 17.696212], [6.824885, 0.997479, 0.055143], [0.481387, 4.010058, 1.016259], [8.425854, 2.023215, 2.007536], [8.41125, 5.021994, 3.051229], [0.427572, 3.018576, 3.95618], [7.49245, 2.007617, 13.302825], [9.009306, 0.003574, 12.389837], [9.011353, 3.029884, 11.367201], [7.430925, 1.008888, 10.354354], [5.847028, 9.036432, 9.375166], [9.014404, 2.013633, 8.376791], [7.434091, 0.027515, 7.332322], [7.497289, 3.033724, 6.435328], [8.803393, 1.052183, 5.277071], [0.788759, 9.05108, 14.538653], [2.007928, 7.015012, 15.763498], [2.075084, -0.0041, 16.687015], [0.486371, 8.033106, 17.711138], [8.406253, 6.003329, 0.037276], [2.066474, 9.028327, 1.019017], [0.48655, 6.999621, 2.019895], [0.471623, 0.008196, 3.058413], [2.000383, 8.027012, 3.960445], [9.076271, 7.018611, 13.303666], [1.086881, 5.015247, 12.390027], [1.089141, 8.039364, 11.364225], [9.013429, 6.021466, 10.356887], [7.430792, 4.029165, 9.380659], [1.092845, 7.020524, 8.368901], [9.01256, 5.034103, 7.349647], [9.089346, 8.033242, 6.419087], [0.799453, 5.984641, 5.196207]]}, "relaxed_by_dft_angstrom": {"symbols": ["W", "W", "W", "W", "W", "W", "W", "W", "W", "W", "W", "W", "W", "W", "W", "W", "W", "W", "W", "W", "W", "W", "W", "W", "W", "W", "W", "W", "W", "W", "W", "W", "W", "W", "W", "W", "W", "W", "W", "W", "W", "W", "W", "W", "W", "W", "W", "W", "W", "W", "W", "W", "W", "W", "W", "W", "W", "W", "W", "W", "W", "Na", "W", "W", "W", "W", "W", "W", "W", "W", "W", "W", "W", "W", "W", "W", "W", "W", "W", "W", "W", "W", "W", "W", "W", "W", "W", "W", "W", "W", "W", "W", "W", "W", "W", "W", "W", "W", "W", "W", "W", "W", "W", "W", "W", "W", "W", "W"], "cell": [[9.5064, 0.0, 0.0], [0.0, 10.020625, 0.0], [0.0, 0.0, 18.675206]], "positions": [[2.369925, 4.046675, 14.536513], [3.590711, 2.00577, 15.765537], [3.660769, 5.010973, 16.680905], [2.071524, 3.022091, 17.705995], [0.486136, 1.005645, 0.037338], [3.653828, 4.018732, 1.014095], [2.072766, 1.999443, 2.024815], [2.071547, 5.019721, 3.047975], [3.579466, 3.01216, 3.968845], [1.157432, 2.007755, 13.303457], [2.672128, 0.000923, 12.391523], [2.674239, 3.02744, 11.366814], [1.090946, 1.008768, 10.360928], [9.012732, 9.038014, 9.373759], [2.676313, 2.011869, 8.37922], [1.094805, 0.02318, 7.360905], [1.174409, 3.030642, 6.430984], [2.379038, 0.973155, 5.203622], [3.954136, 9.043063, 14.536956], [5.178204, 7.01593, 15.77233], [5.243915, 0.00299, 16.673815], [3.655156, 8.035195, 17.709714], [2.071532, 6.016553, 0.03238], [5.22481, 9.02313, 1.007221], [3.650122, 7.002411, 2.022107], [3.669682, 0.012444, 3.048492], [5.099506, 7.976213, 3.974939], [2.740844, 7.015853, 13.304942], [4.257951, 5.011047, 12.389812], [4.259744, 8.037073, 11.363199], [2.676059, 6.018353, 10.35956], [1.093147, 4.028283, 9.379963], [4.260833, 7.016739, 8.369949], [2.672829, 5.034084, 7.35551], [2.745574, 8.033436, 6.424208], [3.9577, 5.984364, 5.21478], [5.540787, 4.038381, 14.534678], [6.761838, 2.000425, 15.774504], [6.83013, 5.009881, 16.677001], [5.242556, 3.023323, 17.694684], [3.655051, 1.004379, 0.03584], [6.822208, 4.027692, 1.013707], [5.220725, 2.025236, 2.010245], [5.241048, 5.018804, 3.051001], [6.74655, 3.020043, 3.954357], [4.324819, 2.005599, 13.303813], [5.841896, -0.000262, 12.387424], [5.844277, 3.026175, 11.366702], [4.261853, 1.006512, 10.359658], [2.677077, 9.034352, 9.382934], [5.850751, 2.005398, 8.377966], [4.253613, 0.023771, 7.355789], [4.336553, 3.01228, 6.431878], [5.48335, 0.99527, 5.2816], [7.12469, 9.049446, 14.534674], [8.342396, 7.019597, 15.769926], [8.411928, 0.002553, 16.673917], [6.824568, 8.036037, 17.705739], [5.241768, 6.005631, 0.03761], [8.428346, 9.02065, 1.002302], [6.816625, 7.031278, 2.031403], [6.852652, 0.034793, 3.158005], [8.384596, 7.982774, 3.983445], [5.908146, 7.01799, 13.304867], [7.425105, 5.013395, 12.389464], [7.42742, 8.037056, 11.362732], [5.845686, 6.018822, 10.356187], [4.263641, 4.025413, 9.379559], [7.431407, 7.017261, 8.365654], [5.843486, 5.032007, 7.34747], [5.915479, 8.029988, 6.411196], [7.141229, 5.992623, 5.197025], [8.70741, 4.044318, 14.535608], [0.421187, 2.007544, 15.765645], [0.492099, 5.012673, 16.682528], [8.408342, 3.024239, 17.695111], [6.825292, 0.99762, 0.057596], [0.480614, 4.014386, 1.016083], [8.416439, 2.030173, 2.007443], [8.407929, 5.029206, 3.050223], [0.417701, 3.024512, 3.962783], [7.493304, 2.007247, 13.303162], [9.009485, 0.002116, 12.388397], [9.010381, 3.027878, 11.367784], [7.430404, 1.006884, 10.35364], [5.848367, 9.033872, 9.371281], [9.013402, 2.011286, 8.375588], [7.427185, 0.019268, 7.322642], [7.493512, 3.031389, 6.430288], [8.826188, 1.030722, 5.289817], [0.786765, 9.050799, 14.535261], [2.004657, 7.016079, 15.763329], [2.075567, 0.000599, 16.686947], [0.48643, 8.035881, 17.709911], [8.404909, 6.005671, 0.037064], [2.070051, 9.033604, 1.021385], [0.489618, 7.002283, 2.023631], [0.475458, 0.013053, 3.057859], [2.000018, 8.023578, 3.958998], [9.078629, 7.019022, 13.305501], [1.086257, 5.012201, 12.389275], [1.088235, 8.037358, 11.364547], [9.012642, 6.019399, 10.356718], [7.431476, 4.026148, 9.379005], [1.094514, 7.016611, 8.371024], [9.011877, 5.030804, 7.347729], [9.093992, 8.028814, 6.423421], [0.798845, 5.990533, 5.202717]]}}, {"cell": "clean Σ5(210) tilt boundary", "k_mesh": [4, 5, 2], "energy_eV": -873348.3189772194, "stress_GPa": [[3.3706, -0.0, -0.0], [-0.0, 5.5311, -0.2072], [-0.0, -0.2072, -0.4242]], "total_site_moment_bohr_magnetons": 0.0, "start_made_by": "relaxation in the learned potential PET-OMat", "start_angstrom": {"symbols": ["W", "W", "W", "W", "W", "W", "W", "W", "W", "W", "W", "W", "W", "W", "W", "W", "W", "W", "W", "W", "W", "W", "W", "W", "W", "W", "W", "W", "W", "W", "W", "W", "W", "W", "W", "W", "W", "W", "W", "W", "W", "W", "W", "W", "W", "W", "W", "W", "W", "W", "W", "W", "W", "W", "W", "W", "W", "W", "W", "W", "W", "W", "W", "W", "W", "W", "W", "W", "W", "W", "W", "W", "W", "W", "W", "W", "W", "W", "W", "W", "W", "W", "W", "W"], "cell": [[9.5064, 0.0, 0.0], [0.0, 7.085652, -0.0], [0.0, 3.306638, 20.520443]], "positions": [[3.970209, 3.600212, 15.519647], [0.779628, 8.123897, 16.835357], [2.358479, 5.814654, 17.08991], [0.761426, 3.705088, 18.057112], [2.355851, 8.637612, 18.879548], [0.770476, 6.485884, 19.421484], [2.352271, 4.395196, 20.117152], [0.767871, 5.997324, 0.43363], [2.354876, 3.906635, 1.129298], [0.771451, 1.754907, 1.671234], [2.345826, 6.687431, 2.49367], [0.774079, 4.577866, 3.460872], [2.364028, 2.268622, 3.715425], [8.723409, 6.792307, 5.031135], [2.373225, 8.440734, 14.781387], [0.788469, 6.260238, 14.281491], [2.377151, 4.167662, 13.43645], [0.790632, 9.103131, 12.713477], [2.374877, 6.957608, 12.073892], [0.790309, 4.85036, 11.343354], [2.374733, 2.725587, 10.60598], [0.790333, 7.666932, 9.944802], [2.374709, 5.542159, 9.207428], [0.790477, 3.434911, 8.47689], [2.375032, 1.289388, 7.837305], [0.792751, 6.224857, 7.114332], [2.372869, 4.132281, 6.269291], [0.788825, 1.951785, 5.769395], [7.139009, 3.600212, 15.519647], [3.948428, 8.123897, 16.835357], [5.527279, 5.814654, 17.08991], [3.930226, 3.705088, 18.057112], [5.524651, 8.637612, 18.879548], [3.939276, 6.485884, 19.421484], [5.521071, 4.395196, 20.117152], [3.936671, 5.997324, 0.43363], [5.523676, 3.906635, 1.129298], [3.940251, 1.754907, 1.671234], [5.514626, 6.687431, 2.49367], [3.942879, 4.577866, 3.460872], [5.532828, 2.268622, 3.715425], [2.385809, 6.792307, 5.031135], [5.542025, 8.440734, 14.781387], [3.957269, 6.260238, 14.281491], [5.545951, 4.167662, 13.43645], [3.959432, 9.103131, 12.713477], [5.543677, 6.957608, 12.073892], [3.959109, 4.85036, 11.343354], [5.543533, 2.725587, 10.60598], [3.959133, 7.666932, 9.944802], [5.543509, 5.542159, 9.207428], [3.959277, 3.434911, 8.47689], [5.543832, 1.289388, 7.837305], [3.961551, 6.224857, 7.114332], [5.541669, 4.132281, 6.269291], [3.957625, 1.951785, 5.769395], [0.801409, 3.600212, 15.519647], [7.117228, 8.123897, 16.835357], [8.696079, 5.814654, 17.08991], [7.099026, 3.705088, 18.057112], [8.693451, 8.637612, 18.879548], [7.108076, 6.485884, 19.421484], [8.689871, 4.395196, 20.117152], [7.105471, 5.997324, 0.43363], [8.692476, 3.906635, 1.129298], [7.109051, 1.754907, 1.671234], [8.683426, 6.687431, 2.49367], [7.111679, 4.577866, 3.460872], [8.701628, 2.268622, 3.715425], [5.554609, 6.792307, 5.031135], [8.710825, 8.440734, 14.781387], [7.126069, 6.260238, 14.281491], [8.714751, 4.167662, 13.43645], [7.128232, 9.103131, 12.713477], [8.712477, 6.957608, 12.073892], [7.127909, 4.85036, 11.343354], [8.712333, 2.725587, 10.60598], [7.127933, 7.666932, 9.944802], [8.712309, 5.542159, 9.207428], [7.128077, 3.434911, 8.47689], [8.712632, 1.289388, 7.837305], [7.130351, 6.224857, 7.114332], [8.710469, 4.132281, 6.269291], [7.126425, 1.951785, 5.769395]]}, "relaxed_by_dft_angstrom": {"symbols": ["W", "W", "W", "W", "W", "W", "W", "W", "W", "W", "W", "W", "W", "W", "W", "W", "W", "W", "W", "W", "W", "W", "W", "W", "W", "W", "W", "W", "W", "W", "W", "W", "W", "W", "W", "W", "W", "W", "W", "W", "W", "W", "W", "W", "W", "W", "W", "W", "W", "W", "W", "W", "W", "W", "W", "W", "W", "W", "W", "W", "W", "W", "W", "W", "W", "W", "W", "W", "W", "W", "W", "W", "W", "W", "W", "W", "W", "W", "W", "W", "W", "W", "W", "W"], "cell": [[9.5064, 0.0, 0.0], [0.0, 7.085652, 0.0], [0.0, 3.306638, 20.520443]], "positions": [[3.996915, 3.588903, 15.539296], [0.775267, 8.171619, 16.817255], [2.34788, 5.810677, 17.122332], [0.736823, 3.701571, 18.064305], [2.341086, 8.6205, 18.886133], [0.757346, 6.487982, 19.422564], [2.335511, 4.38627, 20.125752], [0.751111, 6.006249, 0.42503], [2.341746, 3.904537, 1.128218], [0.756686, 1.772019, 1.664649], [2.321223, 6.690948, 2.486477], [0.76348, 4.581842, 3.42845], [2.359667, 2.2209, 3.733527], [8.750115, 6.803617, 5.011486], [2.380183, 8.383916, 14.762069], [0.794782, 6.221426, 14.262288], [2.389247, 4.145923, 13.441897], [0.799712, 9.100869, 12.711982], [2.382005, 6.95183, 12.055969], [0.797826, 4.84338, 11.342468], [2.383155, 2.723658, 10.603787], [0.798755, 7.668861, 9.946995], [2.382226, 5.549139, 9.208314], [0.797605, 3.440689, 8.494813], [2.384112, 1.29165, 7.8388], [0.804847, 6.246596, 7.108885], [2.379182, 4.171093, 6.288494], [0.795783, 2.008603, 5.788713], [7.165715, 3.588903, 15.539296], [3.944067, 8.171619, 16.817255], [5.51668, 5.810677, 17.122332], [3.905623, 3.701571, 18.064305], [5.509886, 8.6205, 18.886133], [3.926146, 6.487982, 19.422564], [5.504311, 4.38627, 20.125752], [3.919911, 6.006249, 0.42503], [5.510546, 3.904537, 1.128218], [3.925486, 1.772019, 1.664649], [5.490023, 6.690948, 2.486477], [3.93228, 4.581842, 3.42845], [5.528467, 2.2209, 3.733527], [2.412515, 6.803617, 5.011486], [5.548983, 8.383916, 14.762069], [3.963582, 6.221426, 14.262288], [5.558047, 4.145923, 13.441897], [3.968512, 9.100869, 12.711982], [5.550805, 6.95183, 12.055969], [3.966626, 4.84338, 11.342468], [5.551955, 2.723658, 10.603787], [3.967555, 7.668861, 9.946995], [5.551026, 5.549139, 9.208314], [3.966405, 3.440689, 8.494813], [5.552912, 1.29165, 7.8388], [3.973647, 6.246596, 7.108885], [5.547982, 4.171093, 6.288494], [3.964583, 2.008603, 5.788713], [0.828115, 3.588903, 15.539296], [7.112867, 8.171619, 16.817255], [8.68548, 5.810677, 17.122332], [7.074423, 3.701571, 18.064305], [8.678686, 8.6205, 18.886133], [7.094946, 6.487982, 19.422564], [8.673111, 4.38627, 20.125752], [7.088711, 6.006249, 0.42503], [8.679346, 3.904537, 1.128218], [7.094286, 1.772019, 1.664649], [8.658823, 6.690948, 2.486477], [7.10108, 4.581842, 3.42845], [8.697267, 2.2209, 3.733527], [5.581315, 6.803617, 5.011486], [8.717783, 8.383916, 14.762069], [7.132382, 6.221426, 14.262288], [8.726847, 4.145923, 13.441897], [7.137312, 9.100869, 12.711982], [8.719605, 6.95183, 12.055969], [7.135426, 4.84338, 11.342468], [8.720755, 2.723658, 10.603787], [7.136355, 7.668861, 9.946995], [8.719826, 5.549139, 9.208314], [7.135205, 3.440689, 8.494813], [8.721712, 1.29165, 7.8388], [7.142447, 6.246596, 7.108885], [8.716782, 4.171093, 6.288494], [7.133383, 2.008603, 5.788713]]}}, {"cell": "Σ5(210) tilt boundary with one Na", "site": "in place of one W, 0.1 Å from site 1, 12 neighbours at 2.58–3.35 Å and the next at 3.87", "energy_from_the_grain_eV": -1.445, "k_mesh": [4, 5, 2], "energy_eV": -864437.3081349444, "stress_GPa": [[3.0807, 0.0242, -0.57], [0.0242, 4.3633, -0.5963], [-0.57, -0.5963, -1.5678]], "total_site_moment_bohr_magnetons": 0.0, "start_made_by": "relaxation in the learned potential PET-OMat", "start_angstrom": {"symbols": ["W", "W", "W", "W", "W", "W", "W", "W", "W", "W", "W", "W", "W", "W", "W", "W", "W", "W", "W", "W", "W", "W", "W", "W", "W", "W", "W", "W", "Na", "W", "W", "W", "W", "W", "W", "W", "W", "W", "W", "W", "W", "W", "W", "W", "W", "W", "W", "W", "W", "W", "W", "W", "W", "W", "W", "W", "W", "W", "W", "W", "W", "W", "W", "W", "W", "W", "W", "W", "W", "W", "W", "W", "W", "W", "W", "W", "W", "W", "W", "W", "W", "W", "W", "W"], "cell": [[9.5064, 0.0, 0.0], [0.0, 7.085652, 0.0], [0.0, 3.306638, 20.520443]], "positions": [[3.868364, 3.568588, 15.515788], [0.765882, 8.205323, 16.81436], [2.358792, 5.820478, 17.128998], [0.741835, 3.736626, 18.061759], [2.354617, 8.657924, 18.880406], [0.773453, 6.527677, 19.436171], [2.352606, 4.420921, 20.134666], [0.767566, 6.0405, 0.424904], [2.35625, 3.94128, 1.138757], [0.777836, 1.806764, 1.681413], [2.344732, 6.723833, 2.486918], [0.776362, 4.619856, 3.44667], [2.365046, 2.252351, 3.742458], [8.72951, 6.816183, 5.015637], [2.376403, 8.324405, 14.750904], [0.771404, 6.193074, 14.275315], [2.381547, 4.116023, 13.399716], [0.792682, 9.068642, 12.70293], [2.376568, 6.922154, 12.051082], [0.787301, 4.81817, 11.340544], [2.377864, 2.694132, 10.598453], [0.795093, 7.641279, 9.936207], [2.376955, 5.526512, 9.197057], [0.79292, 3.420836, 8.49477], [2.378525, 1.271536, 7.836547], [0.797582, 6.225286, 7.096974], [2.37575, 4.159265, 6.293642], [0.792541, 1.997156, 5.792214], [7.149384, 3.613499, 15.665933], [3.964211, 8.205323, 16.81436], [5.504919, 5.850036, 17.210251], [3.94763, 3.736626, 18.061759], [5.532946, 8.651932, 18.883791], [3.939048, 6.527677, 19.436171], [5.525181, 4.417799, 20.154437], [3.937647, 6.0405, 0.424904], [5.521048, 3.939463, 1.149509], [3.931398, 1.806764, 1.681413], [5.506204, 6.725036, 2.49186], [3.941223, 4.619856, 3.44667], [5.528069, 2.253937, 3.74677], [2.396184, 6.81745, 5.011198], [5.54213, 8.348679, 14.743478], [3.980097, 6.193074, 14.275315], [5.545641, 4.126346, 13.428172], [3.964368, 9.068642, 12.70293], [5.547058, 6.929127, 12.035865], [3.96661, 4.81817, 11.340544], [5.546497, 2.697376, 10.595401], [3.960636, 7.641279, 9.936207], [5.54684, 5.526012, 9.203099], [3.960217, 3.420836, 8.49477], [5.546635, 1.271729, 7.834913], [3.965513, 6.225286, 7.096974], [5.544153, 4.160136, 6.295071], [3.960266, 1.997156, 5.792214], [0.924005, 3.568588, 15.515788], [7.118246, 7.981935, 16.809639], [8.719066, 5.850036, 17.210251], [7.097932, 3.747747, 18.231261], [8.682689, 8.651932, 18.883791], [7.10945, 6.540587, 19.495458], [8.686431, 4.417799, 20.154437], [7.105806, 6.035863, 0.452427], [8.697853, 3.939463, 1.149509], [7.107817, 1.803114, 1.699807], [8.689661, 6.725036, 2.49186], [7.111992, 4.6141, 3.461602], [8.708423, 2.253937, 3.74677], [5.569259, 6.816183, 5.015637], [8.717077, 8.348679, 14.743478], [7.12895, 6.205766, 14.171595], [8.723853, 4.126346, 13.428172], [7.131725, 9.090488, 12.711841], [8.712479, 6.929127, 12.035865], [7.130155, 4.810996, 11.325993], [8.715632, 2.697376, 10.595401], [7.131064, 7.648175, 9.941446], [8.713471, 5.526012, 9.203099], [7.129768, 3.418052, 8.489916], [8.716816, 1.271729, 7.834913], [7.134747, 6.227309, 7.101979], [8.713747, 4.160136, 6.295071], [7.129603, 1.998443, 5.788459]]}, "relaxed_by_dft_angstrom": {"symbols": ["W", "W", "W", "W", "W", "W", "W", "W", "W", "W", "W", "W", "W", "W", "W", "W", "W", "W", "W", "W", "W", "W", "W", "W", "W", "W", "W", "W", "Na", "W", "W", "W", "W", "W", "W", "W", "W", "W", "W", "W", "W", "W", "W", "W", "W", "W", "W", "W", "W", "W", "W", "W", "W", "W", "W", "W", "W", "W", "W", "W", "W", "W", "W", "W", "W", "W", "W", "W", "W", "W", "W", "W", "W", "W", "W", "W", "W", "W", "W", "W", "W", "W", "W", "W"], "cell": [[9.5064, 0.0, 0.0], [0.0, 7.085652, 0.0], [0.0, 3.306638, 20.520443]], "positions": [[3.869393, 3.559507, 15.49871], [0.744141, 8.159208, 16.81744], [2.332167, 5.814401, 17.133505], [0.698649, 3.714204, 18.067829], [2.319591, 8.650033, 18.875383], [0.733796, 6.512603, 19.44061], [2.306452, 4.405658, 20.140922], [0.715212, 6.01769, 0.423036], [2.31123, 3.926673, 1.136093], [0.730167, 1.783496, 1.683311], [2.246221, 6.704327, 2.496529], [0.748483, 4.589467, 3.434878], [2.353334, 2.241981, 3.741282], [8.862584, 6.816108, 4.999755], [2.382558, 8.351893, 14.752129], [0.788822, 6.199777, 14.277135], [2.395825, 4.133197, 13.388025], [0.813964, 9.082745, 12.705587], [2.398522, 6.947765, 12.049942], [0.810326, 4.838395, 11.342791], [2.40441, 2.712875, 10.595044], [0.823527, 7.66213, 9.937966], [2.404617, 5.547999, 9.198775], [0.822614, 3.444816, 8.495046], [2.415691, 1.29186, 7.841487], [0.849679, 6.248954, 7.111788], [2.402597, 4.177263, 6.292862], [0.826195, 2.012231, 5.80082], [7.168895, 3.602925, 15.668482], [3.957323, 8.172797, 16.816697], [5.468897, 5.827592, 17.202486], [3.912667, 3.717538, 18.049357], [5.50702, 8.641318, 18.87995], [3.899688, 6.513657, 19.434129], [5.481213, 4.408486, 20.148836], [3.882658, 6.020504, 0.420821], [5.475123, 3.92102, 1.146313], [3.881241, 1.785059, 1.680212], [5.411349, 6.708133, 2.491155], [3.912306, 4.590346, 3.43066], [5.513309, 2.239817, 3.74976], [2.499403, 6.812242, 5.00964], [5.548976, 8.379934, 14.753557], [3.986219, 6.206436, 14.270595], [5.56223, 4.143205, 13.418151], [3.977318, 9.083531, 12.704305], [5.571792, 6.950568, 12.040425], [3.993499, 4.838115, 11.342378], [5.575381, 2.716086, 10.595902], [3.98923, 7.662215, 9.936909], [5.575818, 5.546145, 9.203457], [3.991902, 3.443991, 8.493736], [5.584317, 1.292352, 7.835944], [4.017374, 6.247996, 7.109625], [5.571307, 4.180568, 6.287677], [3.990309, 2.010304, 5.799682], [0.955929, 3.555713, 15.519057], [7.103447, 7.880169, 16.800308], [8.69761, 5.82946, 17.216533], [7.058977, 3.704091, 18.246411], [8.636854, 8.64051, 18.873278], [7.070061, 6.518327, 19.50341], [8.638853, 4.404292, 20.152255], [7.05304, 6.012686, 0.465197], [8.653592, 3.919464, 1.145429], [7.058325, 1.782216, 1.707082], [8.588727, 6.700171, 2.497647], [7.082937, 4.586686, 3.475658], [8.69708, 2.240827, 3.748346], [5.660496, 6.823415, 5.003929], [8.71983, 8.375719, 14.752335], [7.144747, 6.229364, 14.166967], [8.742302, 4.140476, 13.423225], [7.148918, 9.109509, 12.718249], [8.731893, 6.949215, 12.040887], [7.155949, 4.831776, 11.32103], [8.740215, 2.716266, 10.596633], [7.159723, 7.667118, 9.940332], [8.740843, 5.546798, 9.202916], [7.16054, 3.439243, 8.484973], [8.755104, 1.292484, 7.834998], [7.187083, 6.250403, 7.101492], [8.742747, 4.181899, 6.285533], [7.162107, 2.01304, 5.791077]]}}, {"cell": "Σ5(210) tilt boundary with one Na", "site": "in place of one W, 0.1 Å from site 4, 12 neighbours at 2.59–3.34 Å and the next at 3.94", "energy_from_the_grain_eV": -1.416, "k_mesh": [4, 5, 2], "energy_eV": -864437.274242924, "stress_GPa": [[3.0897, -0.0283, -0.333], [-0.0283, 3.9428, 0.843], [-0.333, 0.843, -1.7414]], "total_site_moment_bohr_magnetons": 0.0, "start_made_by": "relaxation in the learned potential PET-OMat", "start_angstrom": {"symbols": ["W", "W", "W", "Na", "W", "W", "W", "W", "W", "W", "W", "W", "W", "W", "W", "W", "W", "W", "W", "W", "W", "W", "W", "W", "W", "W", "W", "W", "W", "W", "W", "W", "W", "W", "W", "W", "W", "W", "W", "W", "W", "W", "W", "W", "W", "W", "W", "W", "W", "W", "W", "W", "W", "W", "W", "W", "W", "W", "W", "W", "W", "W", "W", "W", "W", "W", "W", "W", "W", "W", "W", "W", "W", "W", "W", "W", "W", "W", "W", "W", "W", "W", "W", "W"], "cell": [[9.5064, 0.0, 0.0], [0.0, 7.085652, 0.0], [0.0, 3.306638, 20.520443]], "positions": [[3.982403, 3.588513, 15.584496], [0.780646, 7.837989, 16.870442], [2.41605, 5.683307, 16.462769], [0.760332, 3.696406, 18.014448], [2.36265, 8.540087, 18.928061], [0.77185, 6.432385, 19.505554], [2.354473, 4.329157, 20.185328], [0.768206, 5.955199, 0.450666], [2.355547, 3.855076, 1.17367], [0.770217, 1.7165, 1.710241], [2.34729, 6.648428, 2.519128], [0.774392, 4.555404, 3.45553], [2.365498, 2.194682, 3.759763], [8.733421, 6.809458, 5.034579], [2.364178, 8.447981, 14.798258], [0.79135, 6.315357, 14.18039], [2.380492, 4.218703, 13.476816], [0.794125, 9.166795, 12.720653], [2.380082, 7.027702, 12.049446], [0.792555, 4.905794, 11.349451], [2.378758, 2.789251, 10.621559], [0.793464, 7.731815, 9.94935], [2.377447, 5.601933, 9.222717], [0.792168, 3.491385, 8.506579], [2.378679, 1.33779, 7.857597], [0.797147, 6.28688, 7.128883], [2.376318, 4.202295, 6.298509], [0.792003, 2.036334, 5.814776], [7.147565, 3.588513, 15.584496], [3.933258, 8.111486, 16.841761], [5.527592, 5.73657, 17.232192], [3.969282, 3.617846, 18.143979], [5.523417, 8.542926, 18.909941], [3.922362, 6.417212, 19.430945], [5.521406, 4.321965, 20.177345], [3.939125, 5.936955, 0.455943], [5.52505, 3.850457, 1.149103], [3.936142, 1.723398, 1.687934], [5.513532, 6.649859, 2.509972], [3.944136, 4.548454, 3.463791], [5.533846, 2.202151, 3.76251], [2.396548, 6.809458, 5.034579], [5.545203, 8.44792, 14.793153], [3.966339, 6.302209, 14.234018], [5.550347, 4.21974, 13.466441], [3.960168, 9.17094, 12.731095], [5.545368, 7.029046, 12.050698], [3.964158, 4.90667, 11.35197], [5.546664, 2.789156, 10.620707], [3.964281, 7.732176, 9.955088], [5.545755, 5.6, 9.224933], [3.960881, 3.490672, 8.506562], [5.547325, 1.337255, 7.857295], [3.966218, 6.288352, 7.12906], [5.54455, 4.20404, 6.29863], [3.962508, 2.036052, 5.812563], [0.811784, 3.570004, 15.439913], [7.134434, 8.111486, 16.841761], [8.639135, 5.683307, 16.462769], [7.057783, 3.617846, 18.143979], [8.684185, 8.540087, 18.928061], [7.127738, 6.417212, 19.430945], [8.68834, 4.329157, 20.185328], [7.103688, 5.936955, 0.455943], [8.694554, 3.855076, 1.17367], [7.110692, 1.723398, 1.687934], [8.679775, 6.648428, 2.519128], [7.111048, 4.548454, 3.463791], [8.702194, 2.194682, 3.759763], [5.564984, 6.80856, 5.030077], [8.726228, 8.447981, 14.798258], [7.122761, 6.302209, 14.234018], [8.720202, 4.218703, 13.476816], [7.134483, 9.17094, 12.731095], [8.710654, 7.027702, 12.049446], [7.127352, 4.90667, 11.35197], [8.71457, 2.789251, 10.621559], [7.129047, 7.732176, 9.955088], [8.714063, 5.601933, 9.222717], [7.129855, 3.490672, 8.506562], [8.715971, 1.33779, 7.857597], [7.134476, 6.288352, 7.12906], [8.712783, 4.202295, 6.298509], [7.127898, 2.036052, 5.812563]]}, "relaxed_by_dft_angstrom": {"symbols": ["W", "W", "W", "Na", "W", "W", "W", "W", "W", "W", "W", "W", "W", "W", "W", "W", "W", "W", "W", "W", "W", "W", "W", "W", "W", "W", "W", "W", "W", "W", "W", "W", "W", "W", "W", "W", "W", "W", "W", "W", "W", "W", "W", "W", "W", "W", "W", "W", "W", "W", "W", "W", "W", "W", "W", "W", "W", "W", "W", "W", "W", "W", "W", "W", "W", "W", "W", "W", "W", "W", "W", "W", "W", "W", "W", "W", "W", "W", "W", "W", "W", "W", "W", "W"], "cell": [[9.5064, 0.0, 0.0], [0.0, 7.085652, 0.0], [0.0, 3.306638, 20.520443]], "positions": [[3.950649, 3.576601, 15.575036], [0.780449, 7.736132, 16.903127], [2.437338, 5.670889, 16.392019], [0.755375, 3.689012, 17.995862], [2.352191, 8.52508, 18.91939], [0.761442, 6.416176, 19.539774], [2.347711, 4.313538, 20.186008], [0.752453, 5.949636, 0.446965], [2.339464, 3.83713, 1.176627], [0.756048, 1.688859, 1.726372], [2.311551, 6.631477, 2.517082], [0.764126, 4.536874, 3.448484], [2.363932, 2.188057, 3.765716], [8.772264, 6.815627, 5.029813], [2.354202, 8.49218, 14.808132], [0.791694, 6.348934, 14.179386], [2.37113, 4.23591, 13.461245], [0.795296, 9.171054, 12.708714], [2.383681, 7.039914, 12.054567], [0.798669, 4.922316, 11.340856], [2.385797, 2.801321, 10.619789], [0.801178, 7.742103, 9.944864], [2.386992, 5.615779, 9.217969], [0.801367, 3.504405, 8.505082], [2.389887, 1.350686, 7.858182], [0.816668, 6.298078, 7.126867], [2.386746, 4.211309, 6.297195], [0.802795, 2.048629, 5.818336], [7.153937, 3.578204, 15.571223], [3.933376, 8.090275, 16.862038], [5.524134, 5.720697, 17.232963], [3.983557, 3.593131, 18.150926], [5.516239, 8.531658, 18.921376], [3.916035, 6.39794, 19.440733], [5.509914, 4.309801, 20.186267], [3.923119, 5.920342, 0.463942], [5.511081, 3.84214, 1.155581], [3.922428, 1.705158, 1.697834], [5.477752, 6.632565, 2.523568], [3.93395, 4.528431, 3.474234], [5.529632, 2.203012, 3.770623], [2.44174, 6.812877, 5.03105], [5.543391, 8.485824, 14.802035], [3.963183, 6.339588, 14.237531], [5.548362, 4.243841, 13.465764], [3.963264, 9.178556, 12.733264], [5.550112, 7.043072, 12.055501], [3.974325, 4.923417, 11.35094], [5.55295, 2.802796, 10.62432], [3.972167, 7.744757, 9.955325], [5.553838, 5.611376, 9.22014], [3.971778, 3.504051, 8.501657], [5.559507, 1.349366, 7.859987], [3.984911, 6.300746, 7.131773], [5.553355, 4.213045, 6.293929], [3.97451, 2.045128, 5.811643], [0.797785, 3.542005, 15.406983], [7.126105, 8.082579, 16.862286], [8.63195, 5.678205, 16.397083], [7.036545, 3.588409, 18.146679], [8.683822, 8.521319, 18.916945], [7.116024, 6.395099, 19.439867], [8.671534, 4.312013, 20.184474], [7.089336, 5.919691, 0.462906], [8.681616, 3.836733, 1.176038], [7.094883, 1.703509, 1.697593], [8.648326, 6.632269, 2.516664], [7.100844, 4.53013, 3.471786], [8.695767, 2.191059, 3.76559], [5.612534, 6.817326, 5.031008], [8.73465, 8.493164, 14.813022], [7.127451, 6.339913, 14.237646], [8.725169, 4.236366, 13.461529], [7.134571, 9.178021, 12.733751], [8.716982, 7.040503, 12.054787], [7.129076, 4.923411, 11.35154], [8.719763, 2.801568, 10.619899], [7.136429, 7.744585, 9.955478], [8.720705, 5.616148, 9.217887], [7.137322, 3.504509, 8.502346], [8.728149, 1.35108, 7.858437], [7.155413, 6.301129, 7.132114], [8.720705, 4.212743, 6.298266], [7.138346, 2.04847, 5.812453]]}}, {"cell": "Σ5(210) tilt boundary with one Na", "site": "in place of one W, 0.3 Å from site 7, 14 neighbours at 2.79–3.45 Å and the next at 4.00", "energy_from_the_grain_eV": -1.309, "k_mesh": [4, 5, 2], "energy_eV": -864437.1785742484, "stress_GPa": [[3.3309, -0.1539, 0.1432], [-0.1539, 4.4608, 0.1272], [0.1432, 0.1272, -1.2369]], "total_site_moment_bohr_magnetons": 0.0, "start_made_by": "relaxation in the learned potential PET-OMat", "start_angstrom": {"symbols": ["W", "W", "W", "W", "W", "W", "W", "W", "W", "W", "W", "W", "W", "W", "W", "W", "W", "W", "W", "W", "W", "W", "W", "W", "W", "W", "Na", "W", "W", "W", "W", "W", "W", "W", "W", "W", "W", "W", "W", "W", "W", "W", "W", "W", "W", "W", "W", "W", "W", "W", "W", "W", "W", "W", "W", "W", "W", "W", "W", "W", "W", "W", "W", "W", "W", "W", "W", "W", "W", "W", "W", "W", "W", "W", "W", "W", "W", "W", "W", "W", "W", "W", "W", "W"], "cell": [[9.5064, 0.0, 0.0], [0.0, 7.085652, 0.0], [0.0, 3.306638, 20.520443]], "positions": [[4.014991, 3.588435, 15.548012], [0.775805, 8.184684, 16.822115], [2.344202, 5.824517, 17.12235], [0.725656, 3.720953, 18.067557], [2.33632, 8.641223, 18.884215], [0.750003, 6.506064, 19.424015], [2.328262, 4.404334, 20.129371], [0.743205, 6.033211, 0.418764], [2.33599, 3.920274, 1.104877], [0.752717, 1.791858, 1.671765], [2.309469, 6.703047, 2.485179], [0.740307, 4.638339, 3.334171], [2.360191, 2.239196, 3.740755], [8.803873, 6.767694, 5.030176], [2.386333, 8.375646, 14.767787], [0.800218, 6.213832, 14.279252], [2.398578, 4.136311, 13.458195], [0.808341, 9.088808, 12.722095], [2.388989, 6.934101, 12.067691], [0.804326, 4.827225, 11.362056], [2.390419, 2.706866, 10.623594], [0.804769, 7.649047, 9.971045], [2.389876, 5.525317, 9.22002], [0.795, 3.416109, 8.513245], [2.391408, 1.285274, 7.859833], [0.801714, 6.238282, 7.149105], [2.383102, 4.225286, 6.031602], [0.777756, 1.953159, 5.803506], [7.180911, 3.590497, 15.550283], [3.944831, 8.185072, 16.822221], [5.513543, 5.825977, 17.124126], [3.896576, 3.721253, 18.067009], [5.50553, 8.640814, 18.887705], [3.921437, 6.506251, 19.423328], [5.499405, 4.409574, 20.131966], [3.913214, 6.033934, 0.417114], [5.504977, 3.927544, 1.128163], [3.917621, 1.793333, 1.670475], [5.489712, 6.727454, 2.484437], [3.945668, 4.644435, 3.330646], [5.509754, 2.266421, 3.752718], [2.427771, 6.895844, 5.046885], [5.555861, 8.376555, 14.769613], [3.971085, 6.213801, 14.279079], [5.56825, 4.132058, 13.453095], [3.974506, 9.088829, 12.722072], [5.558624, 6.935851, 12.074117], [3.974677, 4.827123, 11.361711], [5.557305, 2.702543, 10.614973], [3.976481, 7.649039, 9.971031], [5.560248, 5.527285, 9.233706], [3.983335, 3.415546, 8.513716], [5.56309, 1.250556, 7.852178], [3.994528, 6.237208, 7.145912], [5.561182, 4.125076, 6.350778], [3.990372, 1.954772, 5.805761], [0.841582, 3.588128, 15.54842], [7.113712, 8.185717, 16.823054], [8.681582, 5.825923, 17.124544], [7.064886, 3.720189, 18.070146], [8.673984, 8.640493, 18.887734], [7.08917, 6.506999, 19.425947], [8.664056, 4.408941, 20.133132], [7.082183, 6.030376, 0.423568], [8.672943, 3.926566, 1.128211], [7.087849, 1.801337, 1.681174], [8.636557, 6.725534, 2.487918], [7.096078, 4.608511, 3.425017], [8.712144, 2.26352, 3.752413], [5.561875, 6.773595, 5.027713], [8.723055, 8.376557, 14.769718], [7.138742, 6.212053, 14.278963], [8.735128, 4.132058, 13.453332], [7.144612, 9.084889, 12.723279], [8.725841, 6.935769, 12.074277], [7.142577, 4.823868, 11.354326], [8.730388, 2.702327, 10.614496], [7.143613, 7.643972, 9.958069], [8.724815, 5.527005, 9.234471], [7.142153, 3.412643, 8.513811], [8.726918, 1.25014, 7.851294], [7.151152, 6.212098, 7.111745], [8.717669, 4.125107, 6.350343], [7.137911, 1.963423, 5.79043]]}, "relaxed_by_dft_angstrom": {"symbols": ["W", "W", "W", "W", "W", "W", "W", "W", "W", "W", "W", "W", "W", "W", "W", "W", "W", "W", "W", "W", "W", "W", "W", "W", "W", "W", "Na", "W", "W", "W", "W", "W", "W", "W", "W", "W", "W", "W", "W", "W", "W", "W", "W", "W", "W", "W", "W", "W", "W", "W", "W", "W", "W", "W", "W", "W", "W", "W", "W", "W", "W", "W", "W", "W", "W", "W", "W", "W", "W", "W", "W", "W", "W", "W", "W", "W", "W", "W", "W", "W", "W", "W", "W", "W"], "cell": [[9.5064, 0.0, 0.0], [0.0, 7.085652, 0.0], [0.0, 3.306638, 20.520443]], "positions": [[4.153959, 3.593325, 15.569464], [0.743977, 8.173102, 16.819404], [2.291808, 5.845518, 17.120512], [0.592793, 3.724611, 18.072575], [2.253512, 8.654973, 18.872641], [0.671495, 6.513888, 19.428295], [2.235136, 4.418183, 20.128386], [0.653646, 6.037529, 0.422514], [2.259482, 3.926308, 1.097754], [0.680302, 1.790219, 1.680374], [2.210116, 6.718756, 2.477938], [0.67322, 4.630899, 3.33194], [2.340733, 2.321527, 3.755805], [8.920628, 6.69098, 5.032711], [2.422786, 8.375096, 14.76575], [0.836247, 6.198543, 14.283863], [2.467687, 4.128513, 13.454184], [0.862624, 9.084488, 12.724182], [2.437633, 6.932049, 12.070224], [0.853201, 4.823351, 11.365116], [2.441288, 2.70849, 10.623072], [0.856913, 7.646632, 9.9765], [2.443002, 5.51747, 9.21751], [0.837064, 3.412763, 8.509733], [2.437246, 1.299646, 7.861712], [0.870499, 6.245254, 7.174921], [2.399967, 4.215856, 6.017895], [0.813279, 1.899898, 5.78827], [7.31037, 3.597837, 15.563744], [3.918176, 8.176611, 16.819148], [5.464657, 5.841038, 17.120258], [3.761353, 3.728712, 18.066341], [5.425484, 8.652948, 18.880506], [3.842416, 6.516164, 19.426834], [5.405261, 4.422794, 20.131672], [3.817936, 6.044517, 0.408477], [5.426957, 3.931592, 1.120317], [3.837106, 1.794917, 1.679107], [5.367703, 6.749791, 2.469902], [3.883303, 4.656952, 3.305178], [5.498034, 2.29066, 3.757996], [2.517995, 6.910983, 5.066141], [5.592842, 8.377967, 14.76479], [4.004825, 6.199438, 14.283465], [5.636968, 4.123814, 13.447558], [4.026965, 9.08383, 12.72285], [5.60688, 6.931372, 12.077044], [4.02123, 4.823905, 11.362887], [5.608257, 2.698803, 10.616429], [4.025156, 7.645782, 9.973516], [5.610647, 5.521405, 9.233544], [4.035374, 3.412248, 8.509841], [5.610988, 1.248127, 7.850982], [4.047606, 6.23738, 7.151246], [5.604246, 4.124382, 6.336329], [4.01304, 1.913642, 5.796872], [0.980135, 3.58938, 15.572732], [7.086463, 8.178196, 16.819097], [8.62816, 5.838587, 17.126111], [6.932895, 3.72401, 18.068304], [8.591784, 8.651867, 18.881951], [7.011772, 6.514296, 19.427169], [8.57279, 4.418734, 20.135534], [6.991862, 6.039282, 0.422468], [8.593362, 3.928258, 1.119038], [7.010498, 1.804615, 1.685755], [8.516411, 6.738366, 2.498003], [7.032651, 4.614029, 3.406315], [8.693057, 2.280299, 3.75578], [5.710798, 6.727282, 5.011114], [8.758067, 8.380933, 14.76612], [7.173876, 6.203942, 14.275538], [8.805046, 4.12543, 13.449632], [7.198357, 9.083458, 12.7234], [8.773766, 6.932092, 12.078372], [7.190412, 4.82324, 11.360311], [8.780865, 2.699724, 10.617354], [7.194406, 7.637216, 9.963237], [8.76977, 5.521836, 9.237944], [7.188543, 3.407944, 8.51941], [8.775576, 1.249901, 7.85197], [7.210766, 6.202707, 7.126867], [8.74248, 4.125677, 6.336584], [7.168905, 1.924698, 5.792378]]}}], "run_times": ["r²SCAN equation of state in the DFT code (1 atoms): 12 s on 16 vCPUs (Intel Xeon).", "vibrations with the learned potential PET-OMat (128 atoms): 84 s on 16 vCPUs (AMD EPYC).", "search for sites, and vibrations, with the learned potential PET-OMat, 4 runs (84 to 128 atoms): 82 to 205 s each on 16 vCPUs (AMD EPYC, Intel Xeon).", "r²SCAN relaxation, 10 runs (84 to 128 atoms): 60 to 1,138 s each on 16 vCPUs (AMD EPYC, Intel Xeon).", "search for the boundary's structure with the learned potential PET-OMat, 3 runs (84 to 108 atoms): 39 to 58 s each on 16 vCPUs (AMD EPYC, Intel Xeon).", "r²SCAN relaxation, 3 runs (96 atoms): 114 to 199 s each on 60 vCPUs (AMD EPYC)."]}